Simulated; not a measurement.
{"material": "Cr in Ru at 450 K", "family": "solutes at the grain boundaries of liners, plugs and other chip metals", "design": {"metal": "Ru", "solute": "Cr", "kelvin": 450}, "subject": "A solute's segregation to high-angle grain boundaries of a metal", "method": "The DFT code: r²SCAN with PAW at 420 eV and Gaussian smearing of 0.2 eV, extrapolated to none, with spin where the host is Co, and a starting spin on solutes that may keep one. One solute lies in a crystal of 96 to 128 atoms, or at one of three high-angle boundaries in a periodic bicrystal of 80 to 112. The learned potential PET-OMat (or PET-MAD, for Ti, and for O and F in Co, Mo and W) picks up to four sites at each, and DFT relaxes them. The boundaries' widths, the harmonic vibrations and the thermal expansion come from such a potential. White and Coghlan's isotherm combines the sites. Each energy is corrected, from DFT's stress, for the strain that the cell would release if the grain could swell or the boundary widen. The boundary's stiffness is the potential's.", "check_against_measurements": {"summary": "No usable free energy of one solute was found measured in any of these metals, so the checks are on others. On fourteen pairs in Cu, Ni, Al, Pt and Nb, the change between two solutes was 0.28 eV off, against 0.46 for predicting no change, and on ten in Fe it was 0.55 against 0.35, mostly since P and S were 1.1 and 0.7 eV too strong, with nearly every large change in the right direction. The measured values were about 0.6 of ours, so the error grows with the strength. Four pairs in hcp metals were checked, which is too few for a verdict. Ca and Y in Mg (−0.37 and −0.25 eV) were near the −0.32 and −0.27 that we derived from single boundaries' profiles (Mouhib 2024, whose own value from the peak is about −0.16, and Robson 2016). Co and Cr in Zr were too strong by 1.2 and 0.5 eV, against tracer diffusion's −0.07 and 0 (Corvalán Moya 2007), and the cause is unchecked. In an as-grown Ru film, which needn't be at equilibrium, one impurity that segregates in our calculation wasn't enriched at the boundaries (Wang and co-workers). Nothing checks the deepest site or the added volume, and the clean boundaries' energies, which the reports print, failed a check against hot metals, by threefold in W and Mo.", "properties": {"free energy of segregation to the boundaries": {"bar": "unchecked", "least_change_taken_as_resolved": "0.7 eV"}}, "failed": {"a clean boundary's energy": "an error in a change of 0.60 in the logarithm, against a bar of 0.30 and 0.50 for predicting no change"}}, "limits": "Three ordered boundaries stand for a polycrystal's. The sites fill independently, so solutes neither attract nor repel one another, beyond their own images 5 to 10 Å away. Whether the solute would dissolve or precipitate isn't tested. A site is set aside if the boundary rebuilds around it and stays so without the solute. In the small cell one grain can slide about 1 Å towards a solute. Such sites are kept, and their number is rough. A solute with no preference comes out near −0.05 eV, since the sites that are counted can make several monolayers. The boundaries in Ti, hcp Co and Au include twins or other boundaries of low energy, since some that are more general rebuild in the potential. r²SCAN in the DFT code gives hcp Co a fault of −75 mJ/m², against a measured 27 (Korner 1983), and magnetises Pd, which is held nonmagnetic here. The causes are unchecked. A solute with spin starts from one state in each cell, and no lower one is sought. In test cells of non-magnetic metals, of which only Cu's had a grain boundary, other starts lowered none by more than 0.13 eV, except Co in Au (0.7 eV). At the twist boundaries of Ti and hcp Co, the k-mesh lacks some of the cell's symmetry along its long axis, which the DFT code may warn of. The effect wasn't measured.", "values": [{"property": "volume that one dissolved atom adds", "value": -0.998, "unit": "Å³"}, {"property": "free energy of segregation to the boundaries", "value": -0.179, "unit": "eV"}, {"property": "segregation energy at the deepest site that was calculated", "value": -0.193, "unit": "eV"}], "free_energy_of_segregation_eV_by_kelvin": {"400": -0.177, "500": -0.181, "600": -0.187, "700": -0.195, "800": -0.204, "900": -0.214}, "report": "Ru is hcp here, with a = 2.704 Å, c = 4.262 Å and a bulk modulus of 339 GPa.\nIn the grain, Cr (in place of one Ru, 12 neighbours at 2.63–2.70 Å and the next at 3.78, +1.9 µB) changes the volume by -1.00 Å³, or -7% of one Ru atom's. The learned potential PET-OMat relaxed that cell, and r²SCAN relaxed it further.\nThe energy to move one Cr from the grain to each site, without vibrations, so that a negative one attracts it. The learned potential PET-OMat picked and first relaxed these sites, and r²SCAN in the DFT code relaxed them further wherever its forces asked for that. A site's number names a place in that clean boundary, and is the same for every solute in this metal. Its count can take in other sites that are nearly alike.\n  Σ7(21-30) tilt, clean 1.90 J/m² at 0 K:\n    -0.19 eV, counted as 6.6 sites/nm² (in place of one Ru, 0.0 Å from site 1, 10 neighbours at 2.34–2.68 Å and the next at 3.59, +1.2 µB)\n    -0.04 eV, counted as 6.6 sites/nm² (in place of one Ru, 0.0 Å from site 7, 12 neighbours at 2.59–2.74 Å and the next at 3.72, +1.8 µB)\n    +0.02 eV, counted as 6.6 sites/nm² (in place of one Ru, 0.0 Å from site 9, with like sites only 2.65 Å apart, 12 neighbours at 2.60–2.71 Å and the next at 3.76, +1.9 µB)\n  (11-22) twin, clean 0.77 J/m² at 0 K:\n    -0.03 eV, counted as 8.5 sites/nm² (in place of one Ru, 0.0 Å from site 3, with like sites only 2.65 Å apart, 12 neighbours at 2.62–2.75 Å and the next at 3.78, +2.3 µB)\n    -0.03 eV, counted as 42.3 sites/nm² (in place of one Ru, 0.0 Å from site 4, with like sites only 2.63 Å apart, 12 neighbours at 2.62–2.73 Å and the next at 3.73, +1.9 µB)\n    -0.03 eV, counted as 16.9 sites/nm² (in place of one Ru, 0.0 Å from site 1, with like sites only 2.50 Å apart, 11 neighbours at 2.46–2.76 Å and the next at 3.62, +1.8 µB)\n  Σ7(0001) twist, clean 1.19 J/m² at 0 K:\n    -0.18 eV, counted as 18.1 sites/nm² (in place of one Ru, 0.2 Å from site 12, 11 neighbours at 2.45–2.96 Å and the next at 3.21, +2.2 µB)\n    -0.18 eV, counted as 2.3 sites/nm² (in place of one Ru, 0.0 Å from site 4, 11 neighbours at 2.58–2.77 Å and the next at 3.21, +2.3 µB)\n    -0.15 eV, counted as 4.5 sites/nm² (in place of one Ru, 0.3 Å from site 14, 11 neighbours at 2.46–2.96 Å and the next at 3.32, +2.3 µB)\nTo the three boundaries together, at 450 K and a quarter of a monolayer, the free energy of segregation is -0.18 eV. It would be -0.16 without the vibrations and thermal expansion, which are the learned potential's, on the structures that it relaxed.", "cells": [{"cell": "clean grain", "k_mesh": [5, 5, 5], "energy_eV": -565507.420461315, "stress_GPa": [[-0.1759, 0.0, -0.0], [0.0, -0.1759, -0.0], [-0.0, -0.0, -0.1115]], "total_site_moment_bohr_magnetons": 0.0, "start_made_by": "the ideal lattice", "start_angstrom": {"symbols": ["Ru", "Ru", "Ru", "Ru", "Ru", "Ru", "Ru", "Ru", "Ru", "Ru", "Ru", "Ru", "Ru", "Ru", "Ru", "Ru", "Ru", "Ru", "Ru", "Ru", "Ru", "Ru", "Ru", "Ru", "Ru", "Ru", "Ru", "Ru", "Ru", "Ru", "Ru", "Ru", "Ru", "Ru", "Ru", "Ru", "Ru", "Ru", "Ru", "Ru", "Ru", "Ru", "Ru", "Ru", "Ru", "Ru", "Ru", "Ru", "Ru", "Ru", "Ru", "Ru", "Ru", "Ru", "Ru", "Ru", "Ru", "Ru", "Ru", "Ru", "Ru", "Ru", "Ru", "Ru", "Ru", "Ru", "Ru", "Ru", "Ru", "Ru", "Ru", "Ru", "Ru", "Ru", "Ru", "Ru", "Ru", "Ru", "Ru", "Ru", "Ru", "Ru", "Ru", "Ru", "Ru", "Ru", "Ru", "Ru", "Ru", "Ru", "Ru", "Ru", "Ru", "Ru", "Ru", "Ru"], "cell": [[10.8148, 0.0, 0.0], [-5.4074, 9.365892, 0.0], [0.0, 0.0, 12.7848]], "positions": [[0.0, 0.0, 0.0], [0.0, 1.560982, 2.1308], [0.0, 0.0, 4.2616], [0.0, 1.560982, 6.3924], [0.0, 0.0, 8.5232], [0.0, 1.560982, 10.654], [-1.35185, 2.341473, 0.0], [-1.35185, 3.902455, 2.1308], [-1.35185, 2.341473, 4.2616], [-1.35185, 3.902455, 6.3924], [-1.35185, 2.341473, 8.5232], [-1.35185, 3.902455, 10.654], [-2.7037, 4.682946, 0.0], [-2.7037, 6.243928, 2.1308], [-2.7037, 4.682946, 4.2616], [-2.7037, 6.243928, 6.3924], [-2.7037, 4.682946, 8.5232], [-2.7037, 6.243928, 10.654], [-4.05555, 7.024419, 0.0], [-4.05555, 8.585401, 2.1308], [-4.05555, 7.024419, 4.2616], [-4.05555, 8.585401, 6.3924], [-4.05555, 7.024419, 8.5232], [-4.05555, 8.585401, 10.654], [2.7037, 0.0, 0.0], [2.7037, 1.560982, 2.1308], [2.7037, 0.0, 4.2616], [2.7037, 1.560982, 6.3924], [2.7037, 0.0, 8.5232], [2.7037, 1.560982, 10.654], [1.35185, 2.341473, 0.0], [1.35185, 3.902455, 2.1308], [1.35185, 2.341473, 4.2616], [1.35185, 3.902455, 6.3924], [1.35185, 2.341473, 8.5232], [1.35185, 3.902455, 10.654], [0.0, 4.682946, 0.0], [0.0, 6.243928, 2.1308], [0.0, 4.682946, 4.2616], [0.0, 6.243928, 6.3924], [0.0, 4.682946, 8.5232], [0.0, 6.243928, 10.654], [-1.35185, 7.024419, 0.0], [-1.35185, 8.585401, 2.1308], [-1.35185, 7.024419, 4.2616], [-1.35185, 8.585401, 6.3924], [-1.35185, 7.024419, 8.5232], [-1.35185, 8.585401, 10.654], [5.4074, 0.0, 0.0], [5.4074, 1.560982, 2.1308], [5.4074, 0.0, 4.2616], [5.4074, 1.560982, 6.3924], [5.4074, 0.0, 8.5232], [5.4074, 1.560982, 10.654], [4.05555, 2.341473, 0.0], [4.05555, 3.902455, 2.1308], [4.05555, 2.341473, 4.2616], [4.05555, 3.902455, 6.3924], [4.05555, 2.341473, 8.5232], [4.05555, 3.902455, 10.654], [2.7037, 4.682946, 0.0], [2.7037, 6.243928, 2.1308], [2.7037, 4.682946, 4.2616], [2.7037, 6.243928, 6.3924], [2.7037, 4.682946, 8.5232], [2.7037, 6.243928, 10.654], [1.35185, 7.024419, 0.0], [1.35185, 8.585401, 2.1308], [1.35185, 7.024419, 4.2616], [1.35185, 8.585401, 6.3924], [1.35185, 7.024419, 8.5232], [1.35185, 8.585401, 10.654], [8.1111, 0.0, 0.0], [8.1111, 1.560982, 2.1308], [8.1111, 0.0, 4.2616], [8.1111, 1.560982, 6.3924], [8.1111, 0.0, 8.5232], [8.1111, 1.560982, 10.654], [6.75925, 2.341473, 0.0], [6.75925, 3.902455, 2.1308], [6.75925, 2.341473, 4.2616], [6.75925, 3.902455, 6.3924], [6.75925, 2.341473, 8.5232], [6.75925, 3.902455, 10.654], [5.4074, 4.682946, 0.0], [5.4074, 6.243928, 2.1308], [5.4074, 4.682946, 4.2616], [5.4074, 6.243928, 6.3924], [5.4074, 4.682946, 8.5232], [5.4074, 6.243928, 10.654], [4.05555, 7.024419, 0.0], [4.05555, 8.585401, 2.1308], [4.05555, 7.024419, 4.2616], [4.05555, 8.585401, 6.3924], [4.05555, 7.024419, 8.5232], [4.05555, 8.585401, 10.654]]}, "relaxed_by_dft_angstrom": {"symbols": ["Ru", "Ru", "Ru", "Ru", "Ru", "Ru", "Ru", "Ru", "Ru", "Ru", "Ru", "Ru", "Ru", "Ru", "Ru", "Ru", "Ru", "Ru", "Ru", "Ru", "Ru", "Ru", "Ru", "Ru", "Ru", "Ru", "Ru", "Ru", "Ru", "Ru", "Ru", "Ru", "Ru", "Ru", "Ru", "Ru", "Ru", "Ru", "Ru", "Ru", "Ru", "Ru", "Ru", "Ru", "Ru", "Ru", "Ru", "Ru", "Ru", "Ru", "Ru", "Ru", "Ru", "Ru", "Ru", "Ru", "Ru", "Ru", "Ru", "Ru", "Ru", "Ru", "Ru", "Ru", "Ru", "Ru", "Ru", "Ru", "Ru", "Ru", "Ru", "Ru", "Ru", "Ru", "Ru", "Ru", "Ru", "Ru", "Ru", "Ru", "Ru", "Ru", "Ru", "Ru", "Ru", "Ru", "Ru", "Ru", "Ru", "Ru", "Ru", "Ru", "Ru", "Ru", "Ru", "Ru"], "cell": [[10.8148, 0.0, 0.0], [-5.4074, 9.365892, 0.0], [0.0, 0.0, 12.7848]], "positions": [[-0.0, -0.0, -0.0], [0.0, 1.560982, 2.1308], [-0.0, -0.0, 4.2616], [0.0, 1.560982, 6.3924], [-0.0, -0.0, 8.5232], [0.0, 1.560982, 10.654], [-1.35185, 2.341473, -0.0], [-1.35185, 3.902455, 2.1308], [-1.35185, 2.341473, 4.2616], [-1.35185, 3.902455, 6.3924], [-1.35185, 2.341473, 8.5232], [-1.35185, 3.902455, 10.654], [-2.7037, 4.682946, -0.0], [-2.7037, 6.243928, 2.1308], [-2.7037, 4.682946, 4.2616], [-2.7037, 6.243928, 6.3924], [-2.7037, 4.682946, 8.5232], [-2.7037, 6.243928, 10.654], [-4.05555, 7.024419, -0.0], [-4.05555, 8.585401, 2.1308], [-4.05555, 7.024419, 4.2616], [-4.05555, 8.585401, 6.3924], [-4.05555, 7.024419, 8.5232], [-4.05555, 8.585401, 10.654], [2.7037, -0.0, -0.0], [2.7037, 1.560982, 2.1308], [2.7037, -0.0, 4.2616], [2.7037, 1.560982, 6.3924], [2.7037, -0.0, 8.5232], [2.7037, 1.560982, 10.654], [1.35185, 2.341473, -0.0], [1.35185, 3.902455, 2.1308], [1.35185, 2.341473, 4.2616], [1.35185, 3.902455, 6.3924], [1.35185, 2.341473, 8.5232], [1.35185, 3.902455, 10.654], [-0.0, 4.682946, -0.0], [0.0, 6.243928, 2.1308], [-0.0, 4.682946, 4.2616], [0.0, 6.243928, 6.3924], [-0.0, 4.682946, 8.5232], [0.0, 6.243928, 10.654], [-1.35185, 7.024419, -0.0], [-1.35185, 8.585401, 2.1308], [-1.35185, 7.024419, 4.2616], [-1.35185, 8.585401, 6.3924], [-1.35185, 7.024419, 8.5232], [-1.35185, 8.585401, 10.654], [5.4074, -0.0, -0.0], [5.4074, 1.560982, 2.1308], [5.4074, -0.0, 4.2616], [5.4074, 1.560982, 6.3924], [5.4074, -0.0, 8.5232], [5.4074, 1.560982, 10.654], [4.05555, 2.341473, -0.0], [4.05555, 3.902455, 2.1308], [4.05555, 2.341473, 4.2616], [4.05555, 3.902455, 6.3924], [4.05555, 2.341473, 8.5232], [4.05555, 3.902455, 10.654], [2.7037, 4.682946, -0.0], [2.7037, 6.243928, 2.1308], [2.7037, 4.682946, 4.2616], [2.7037, 6.243928, 6.3924], [2.7037, 4.682946, 8.5232], [2.7037, 6.243928, 10.654], [1.35185, 7.024419, -0.0], [1.35185, 8.585401, 2.1308], [1.35185, 7.024419, 4.2616], [1.35185, 8.585401, 6.3924], [1.35185, 7.024419, 8.5232], [1.35185, 8.585401, 10.654], [8.1111, -0.0, -0.0], [8.1111, 1.560982, 2.1308], [8.1111, -0.0, 4.2616], [8.1111, 1.560982, 6.3924], [8.1111, -0.0, 8.5232], [8.1111, 1.560982, 10.654], [6.75925, 2.341473, -0.0], [6.75925, 3.902455, 2.1308], [6.75925, 2.341473, 4.2616], [6.75925, 3.902455, 6.3924], [6.75925, 2.341473, 8.5232], [6.75925, 3.902455, 10.654], [5.4074, 4.682946, -0.0], [5.4074, 6.243928, 2.1308], [5.4074, 4.682946, 4.2616], [5.4074, 6.243928, 6.3924], [5.4074, 4.682946, 8.5232], [5.4074, 6.243928, 10.654], [4.05555, 7.024419, -0.0], [4.05555, 8.585401, 2.1308], [4.05555, 7.024419, 4.2616], [4.05555, 8.585401, 6.3924], [4.05555, 7.024419, 8.5232], [4.05555, 8.585401, 10.654]]}}, {"cell": "grain with one Cr", "site": "in place of one Ru, 12 neighbours at 2.63–2.70 Å and the next at 3.78, +1.9 µB", "energy_from_the_grain_eV": 0.0, "dft_version": "0.2.0", "k_mesh": [5, 5, 5], "energy_eV": -562999.2751405877, "stress_GPa": [[0.1016, -0.0, -0.0], [-0.0, 0.1016, -0.0], [-0.0, -0.0, 0.1167]], "total_site_moment_bohr_magnetons": 0.7, "start_made_by": "relaxation in the learned potential PET-OMat", "start_angstrom": {"symbols": ["Cr", "Ru", "Ru", "Ru", "Ru", "Ru", "Ru", "Ru", "Ru", "Ru", "Ru", "Ru", "Ru", "Ru", "Ru", "Ru", "Ru", "Ru", "Ru", "Ru", "Ru", "Ru", "Ru", "Ru", "Ru", "Ru", "Ru", "Ru", "Ru", "Ru", "Ru", "Ru", "Ru", "Ru", "Ru", "Ru", "Ru", "Ru", "Ru", "Ru", "Ru", "Ru", "Ru", "Ru", "Ru", "Ru", "Ru", "Ru", "Ru", "Ru", "Ru", "Ru", "Ru", "Ru", "Ru", "Ru", "Ru", "Ru", "Ru", "Ru", "Ru", "Ru", "Ru", "Ru", "Ru", "Ru", "Ru", "Ru", "Ru", "Ru", "Ru", "Ru", "Ru", "Ru", "Ru", "Ru", "Ru", "Ru", "Ru", "Ru", "Ru", "Ru", "Ru", "Ru", "Ru", "Ru", "Ru", "Ru", "Ru", "Ru", "Ru", "Ru", "Ru", "Ru", "Ru", "Ru"], "cell": [[10.8148, 0.0, 0.0], [-5.4074, 9.365892, 0.0], [0.0, 0.0, 12.7848]], "positions": [[0.000944, 0.003896, 0.004883], [0.000944, 1.548548, 2.114153], [0.000944, 0.003896, 4.254782], [0.000944, 1.561713, 6.397283], [0.000944, 0.003896, 8.539784], [0.000944, 1.548548, 10.680413], [-1.35013, 2.329151, 0.004883], [-1.35012, 3.904644, 2.133562], [-1.350073, 2.343767, 4.267365], [-1.351128, 3.906622, 6.397283], [-1.350073, 2.343767, 8.527201], [-1.35012, 3.904644, 10.661004], [-2.703441, 4.686447, 0.004883], [-2.703842, 6.249359, 2.133562], [-2.702849, 4.686789, 4.264733], [-2.702632, 6.247497, 6.397283], [-2.702849, 4.686789, 8.529833], [-2.703842, 6.249359, 10.661004], [-4.068264, 7.037096, 0.004883], [-4.068748, 8.597463, 2.114153], [-4.055577, 7.029837, 4.267365], [-4.057347, 8.59088, 6.397283], [-4.055577, 7.029837, 8.527201], [-4.068748, 8.597463, 10.680413], [2.690211, 0.011334, 0.004883], [2.703333, 1.564122, 2.135368], [2.70284, 0.003976, 4.267365], [2.703417, 1.56417, 6.397283], [2.70284, 0.003976, 8.527201], [2.703333, 1.564122, 10.659198], [1.352018, 2.329151, 0.004883], [1.352008, 3.904644, 2.133562], [1.351962, 2.343767, 4.267365], [1.353016, 3.906622, 6.397283], [1.351962, 2.343767, 8.527201], [1.352008, 3.904644, 10.661004], [0.000944, 4.687253, 0.004883], [0.000944, 6.247824, 2.135435], [0.000944, 4.685414, 4.265813], [0.000944, 6.247824, 6.397283], [0.000944, 4.685414, 8.528753], [0.000944, 6.247824, 10.659131], [-1.35055, 7.02811, 0.004883], [-1.352778, 8.589471, 2.133562], [-1.352143, 7.02903, 4.265813], [-1.350561, 8.589354, 6.397283], [-1.352143, 7.02903, 8.528753], [-1.352778, 8.589471, 10.661004], [5.408344, 0.004688, 0.004883], [5.408344, 1.564185, 2.13396], [5.408344, 0.004004, 4.264733], [5.408344, 1.564263, 6.397283], [5.408344, 0.004004, 8.529833], [5.408344, 1.564185, 10.660606], [4.054802, 2.344393, 0.004883], [4.055894, 3.906698, 2.13396], [4.056568, 2.345412, 4.265852], [4.055961, 3.906659, 6.397283], [4.056568, 2.345412, 8.528714], [4.055894, 3.906698, 10.660606], [2.705329, 4.686447, 0.004883], [2.70573, 6.249359, 2.133562], [2.704737, 4.686789, 4.264733], [2.70452, 6.247497, 6.397283], [2.704737, 4.686789, 8.529833], [2.70573, 6.249359, 10.661004], [1.352438, 7.02811, 0.004883], [1.354666, 8.589471, 2.133562], [1.354031, 7.02903, 4.265813], [1.352449, 8.589354, 6.397283], [1.354031, 7.02903, 8.528753], [1.354666, 8.589471, 10.661004], [8.126477, 0.011334, 0.004883], [8.113355, 1.564122, 2.135368], [8.113848, 0.003976, 4.267365], [8.113271, 1.56417, 6.397283], [8.113848, 0.003976, 8.527201], [8.113355, 1.564122, 10.659198], [6.761886, 2.344393, 0.004883], [6.760794, 3.906698, 2.13396], [6.76012, 2.345412, 4.265852], [6.760727, 3.906659, 6.397283], [6.76012, 2.345412, 8.528714], [6.760794, 3.906698, 10.660606], [5.408344, 4.688796, 0.004883], [5.408344, 6.249338, 2.135368], [5.408344, 4.686757, 4.265852], [5.408344, 6.249241, 6.397283], [5.408344, 4.686757, 8.528714], [5.408344, 6.249338, 10.659198], [4.070152, 7.037096, 0.004883], [4.070636, 8.597463, 2.114153], [4.057465, 7.029837, 4.267365], [4.059235, 8.59088, 6.397283], [4.057465, 7.029837, 8.527201], [4.070636, 8.597463, 10.680413]]}, "relaxed_by_dft_angstrom": {"symbols": ["Cr", "Ru", "Ru", "Ru", "Ru", "Ru", "Ru", "Ru", "Ru", "Ru", "Ru", "Ru", "Ru", "Ru", "Ru", "Ru", "Ru", "Ru", "Ru", "Ru", "Ru", "Ru", "Ru", "Ru", "Ru", "Ru", "Ru", "Ru", "Ru", "Ru", "Ru", "Ru", "Ru", "Ru", "Ru", "Ru", "Ru", "Ru", "Ru", "Ru", "Ru", "Ru", "Ru", "Ru", "Ru", "Ru", "Ru", "Ru", "Ru", "Ru", "Ru", "Ru", "Ru", "Ru", "Ru", "Ru", "Ru", "Ru", "Ru", "Ru", "Ru", "Ru", "Ru", "Ru", "Ru", "Ru", "Ru", "Ru", "Ru", "Ru", "Ru", "Ru", "Ru", "Ru", "Ru", "Ru", "Ru", "Ru", "Ru", "Ru", "Ru", "Ru", "Ru", "Ru", "Ru", "Ru", "Ru", "Ru", "Ru", "Ru", "Ru", "Ru", "Ru", "Ru", "Ru", "Ru"], "cell": [[10.8148, 0.0, 0.0], [-5.4074, 9.365892, 0.0], [0.0, 0.0, 12.7848]], "positions": [[0.000944, 0.003896, 0.004883], [0.000944, 1.555964, 2.126732], [0.000944, 0.003896, 4.25935], [0.000944, 1.563703, 6.397283], [0.000944, 0.003896, 8.535216], [0.000944, 1.555964, 10.667834], [-1.352195, 2.337948, 0.004883], [-1.350515, 3.905667, 2.135527], [-1.352269, 2.343694, 4.267959], [-1.351192, 3.906843, 6.397283], [-1.352269, 2.343694, 8.526607], [-1.350515, 3.905667, 10.659039], [-2.702766, 4.686837, 0.004883], [-2.703153, 6.248505, 2.135527], [-2.702966, 4.686721, 4.267334], [-2.702473, 6.24733, 6.397283], [-2.702966, 4.686721, 8.527232], [-2.703153, 6.248505, 10.659039], [-4.061678, 7.03091, 0.004883], [-4.062326, 8.593754, 2.126732], [-4.056739, 7.027973, 4.267959], [-4.055624, 8.589885, 6.397283], [-4.056739, 7.027973, 8.526607], [-4.062326, 8.593754, 10.667834], [2.698861, 0.008724, 0.004883], [2.702893, 1.563867, 2.133476], [2.703874, 0.005915, 4.267959], [2.703241, 1.564068, 6.397283], [2.703874, 0.005915, 8.526607], [2.702893, 1.563867, 10.66109], [1.354084, 2.337948, 0.004883], [1.352403, 3.905667, 2.135527], [1.354157, 2.343694, 4.267959], [1.35308, 3.906843, 6.397283], [1.354157, 2.343694, 8.526607], [1.352403, 3.905667, 10.659039], [0.000944, 4.686948, 0.004883], [0.000944, 6.247824, 2.136183], [0.000944, 4.68682, 4.266922], [0.000944, 6.247824, 6.397283], [0.000944, 4.68682, 8.527644], [0.000944, 6.247824, 10.658383], [-1.350815, 7.028263, 0.004883], [-1.351694, 8.589301, 2.135527], [-1.350925, 7.028327, 4.266922], [-1.350337, 8.589299, 6.397283], [-1.350925, 7.028327, 8.527644], [-1.351694, 8.589301, 10.659039], [5.408344, 0.003908, 0.004883], [5.408344, 1.564452, 2.136168], [5.408344, 0.004139, 4.267334], [5.408344, 1.56492, 6.397283], [5.408344, 0.004139, 8.527232], [5.408344, 1.564452, 10.658398], [4.055018, 2.344517, 0.004883], [4.056125, 3.906564, 2.136168], [4.055794, 2.344965, 4.265707], [4.05653, 3.90633, 6.397283], [4.055794, 2.344965, 8.528859], [4.056125, 3.906564, 10.658398], [2.704654, 4.686837, 0.004883], [2.705041, 6.248505, 2.135527], [2.704854, 4.686721, 4.267334], [2.704361, 6.24733, 6.397283], [2.704854, 4.686721, 8.527232], [2.705041, 6.248505, 10.659039], [1.352703, 7.028263, 0.004883], [1.353582, 8.589301, 2.135527], [1.352813, 7.028327, 4.266922], [1.352225, 8.589299, 6.397283], [1.352813, 7.028327, 8.527644], [1.353582, 8.589301, 10.659039], [8.117827, 0.008724, 0.004883], [8.113795, 1.563867, 2.133476], [8.112814, 0.005915, 4.267959], [8.113447, 1.564068, 6.397283], [8.112814, 0.005915, 8.526607], [8.113795, 1.563867, 10.66109], [6.76167, 2.344517, 0.004883], [6.760563, 3.906564, 2.136168], [6.760894, 2.344965, 4.265707], [6.760158, 3.90633, 6.397283], [6.760894, 2.344965, 8.528859], [6.760563, 3.906564, 10.658398], [5.408344, 4.688547, 0.004883], [5.408344, 6.249846, 2.133476], [5.408344, 4.68765, 4.265707], [5.408344, 6.249445, 6.397283], [5.408344, 4.68765, 8.528859], [5.408344, 6.249846, 10.66109], [4.063566, 7.03091, 0.004883], [4.064214, 8.593754, 2.126732], [4.058627, 7.027973, 4.267959], [4.057512, 8.589885, 6.397283], [4.058627, 7.027973, 8.526607], [4.064214, 8.593754, 10.667834]]}}, {"cell": "clean Σ7(21-30) tilt boundary", "k_mesh": [4, 5, 2], "energy_eV": -518367.3519199305, "stress_GPa": [[-1.9468, 0.0, -0.1943], [0.0, -1.3993, 0.0], [-0.1943, 0.0, 0.2941]], "total_site_moment_bohr_magnetons": 0.0, "start_made_by": "relaxation in the learned potential PET-OMat", "start_angstrom": {"symbols": ["Ru", "Ru", "Ru", "Ru", "Ru", "Ru", "Ru", "Ru", "Ru", "Ru", "Ru", "Ru", "Ru", "Ru", "Ru", "Ru", "Ru", "Ru", "Ru", "Ru", "Ru", "Ru", "Ru", "Ru", "Ru", "Ru", "Ru", "Ru", "Ru", "Ru", "Ru", "Ru", "Ru", "Ru", "Ru", "Ru", "Ru", "Ru", "Ru", "Ru", "Ru", "Ru", "Ru", "Ru", "Ru", "Ru", "Ru", "Ru", "Ru", "Ru", "Ru", "Ru", "Ru", "Ru", "Ru", "Ru", "Ru", "Ru", "Ru", "Ru", "Ru", "Ru", "Ru", "Ru", "Ru", "Ru", "Ru", "Ru", "Ru", "Ru", "Ru", "Ru", "Ru", "Ru", "Ru", "Ru", "Ru", "Ru", "Ru", "Ru", "Ru", "Ru", "Ru", "Ru", "Ru", "Ru", "Ru", "Ru"], "cell": [[8.5232, 0.0, 0.0], [0.0, 7.153318, 0.0], [1.70464, 0.0, 19.963102]], "positions": [[2.776011, 2.467743, 15.39918], [4.81435, 0.773659, 15.719902], [2.808859, 4.809463, 16.422258], [4.910156, 3.308868, 16.615351], [2.728512, 0.270566, 17.133561], [4.891483, 5.930057, 17.470215], [2.756211, 2.788362, 18.078582], [4.881137, 1.284975, 18.338855], [2.767071, 5.379304, 18.95498], [4.892705, 3.832356, 19.229319], [2.755168, 0.773532, 19.828741], [3.191268, 6.391709, 0.158224], [1.053731, 3.332886, 0.757645], [3.179365, 1.785938, 1.031984], [1.065299, 5.880266, 1.648109], [3.190225, 4.376879, 1.908382], [1.054953, 1.235184, 2.516749], [3.217925, 6.894676, 2.853404], [1.03628, 3.856374, 3.371614], [3.137577, 2.355778, 3.564706], [1.132086, 6.391582, 4.267062], [3.170425, 4.697498, 4.587784], [1.891945, 6.044402, 14.569336], [4.115206, 4.350318, 14.248614], [1.859097, 1.232805, 13.546257], [4.0194, 6.885527, 13.353165], [1.939445, 3.847225, 12.834955], [4.038073, 2.353398, 12.4983], [1.911745, 6.365021, 11.889934], [4.048419, 4.861634, 11.62966], [1.900885, 1.802645, 11.013536], [4.036851, 0.255697, 10.739197], [1.912788, 4.350191, 10.139775], [4.033648, 2.81505, 9.847189], [1.909585, 6.909545, 9.247768], [4.045551, 5.362597, 8.973429], [1.898017, 2.303607, 8.357304], [4.034691, 0.800221, 8.097031], [1.908363, 4.811843, 7.488664], [4.006992, 3.318017, 7.15201], [1.927036, 0.279715, 6.6338], [4.087339, 5.932437, 6.440707], [1.83123, 2.814923, 5.738351], [4.054491, 1.120839, 5.417629], [7.037611, 2.467743, 15.39918], [9.07595, 0.773659, 15.719902], [7.070459, 4.809463, 16.422258], [9.171756, 3.308868, 16.615351], [6.990112, 0.270566, 17.133561], [9.153083, 5.930057, 17.470215], [7.017811, 2.788362, 18.078582], [9.142737, 1.284975, 18.338855], [7.028671, 5.379304, 18.95498], [9.154305, 3.832356, 19.229319], [7.016768, 0.773532, 19.828741], [7.452868, 6.391709, 0.158224], [5.315331, 3.332886, 0.757645], [7.440965, 1.785938, 1.031984], [5.326899, 5.880266, 1.648109], [7.451825, 4.376879, 1.908382], [5.316553, 1.235184, 2.516749], [7.479525, 6.894676, 2.853404], [5.29788, 3.856374, 3.371614], [7.399177, 2.355778, 3.564706], [5.393686, 6.391582, 4.267062], [7.432025, 4.697498, 4.587784], [6.153545, 6.044402, 14.569336], [8.376806, 4.350318, 14.248614], [6.120697, 1.232805, 13.546257], [8.281, 6.885527, 13.353165], [6.201045, 3.847225, 12.834955], [8.299673, 2.353398, 12.4983], [6.173345, 6.365021, 11.889934], [8.310019, 4.861634, 11.62966], [6.162485, 1.802645, 11.013536], [8.298451, 0.255697, 10.739197], [6.174388, 4.350191, 10.139775], [8.295248, 2.81505, 9.847189], [6.171185, 6.909545, 9.247768], [8.307151, 5.362597, 8.973429], [6.159617, 2.303607, 8.357304], [8.296291, 0.800221, 8.097031], [6.169963, 4.811843, 7.488664], [8.268592, 3.318017, 7.15201], [6.188636, 0.279715, 6.6338], [8.348939, 5.932437, 6.440707], [6.09283, 2.814923, 5.738351], [8.316091, 1.120839, 5.417629]]}, "relaxed_by_dft_angstrom": {"symbols": ["Ru", "Ru", "Ru", "Ru", "Ru", "Ru", "Ru", "Ru", "Ru", "Ru", "Ru", "Ru", "Ru", "Ru", "Ru", "Ru", "Ru", "Ru", "Ru", "Ru", "Ru", "Ru", "Ru", "Ru", "Ru", "Ru", "Ru", "Ru", "Ru", "Ru", "Ru", "Ru", "Ru", "Ru", "Ru", "Ru", "Ru", "Ru", "Ru", "Ru", "Ru", "Ru", "Ru", "Ru", "Ru", "Ru", "Ru", "Ru", "Ru", "Ru", "Ru", "Ru", "Ru", "Ru", "Ru", "Ru", "Ru", "Ru", "Ru", "Ru", "Ru", "Ru", "Ru", "Ru", "Ru", "Ru", "Ru", "Ru", "Ru", "Ru", "Ru", "Ru", "Ru", "Ru", "Ru", "Ru", "Ru", "Ru", "Ru", "Ru", "Ru", "Ru", "Ru", "Ru", "Ru", "Ru", "Ru", "Ru"], "cell": [[8.5232, 0.0, 0.0], [0.0, 7.153318, 0.0], [1.70464, 0.0, 19.963102]], "positions": [[2.792939, 2.470579, 15.385663], [4.820038, 0.774963, 15.722525], [2.79721, 4.809615, 16.422747], [4.915034, 3.316141, 16.624051], [2.727698, 0.266132, 17.116726], [4.895806, 5.927528, 17.459346], [2.752251, 2.7919, 18.072593], [4.882865, 1.288611, 18.333454], [2.772863, 5.387952, 18.953972], [4.893718, 3.840813, 19.221853], [2.755332, 0.76991, 19.826138], [3.191104, 6.395331, 0.160826], [1.052719, 3.324428, 0.765111], [3.173573, 1.777289, 1.032992], [1.063571, 5.87663, 1.65351], [3.194185, 4.373341, 1.914371], [1.05063, 1.237713, 2.527618], [3.218738, 6.89911, 2.870238], [1.031402, 3.849101, 3.362913], [3.149226, 2.355627, 3.564217], [1.126398, 6.390279, 4.264439], [3.153497, 4.694662, 4.601301], [1.875017, 6.047238, 14.582852], [4.109518, 4.351622, 14.24599], [1.870746, 1.232956, 13.545768], [4.014522, 6.8928, 13.344464], [1.940258, 3.842791, 12.851789], [4.03375, 2.350869, 12.509169], [1.915705, 6.368559, 11.895922], [4.046691, 4.86527, 11.635061], [1.895093, 1.811293, 11.014543], [4.035839, 0.264154, 10.746662], [1.912624, 4.346569, 10.142377], [4.033812, 2.818672, 9.844587], [1.910598, 6.901087, 9.240302], [4.051343, 5.353948, 8.972421], [1.899745, 2.299971, 8.351903], [4.030731, 0.796682, 8.091042], [1.912686, 4.814372, 7.477795], [4.006178, 3.322451, 7.135175], [1.931914, 0.272442, 6.6425], [4.07569, 5.932286, 6.441196], [1.836918, 2.81362, 5.740974], [4.071419, 1.118003, 5.404112], [7.054539, 2.470579, 15.385663], [9.081638, 0.774963, 15.722525], [7.05881, 4.809615, 16.422747], [9.176634, 3.316141, 16.624051], [6.989298, 0.266132, 17.116726], [9.157406, 5.927528, 17.459346], [7.013851, 2.7919, 18.072593], [9.144465, 1.288611, 18.333454], [7.034463, 5.387952, 18.953972], [9.155318, 3.840813, 19.221853], [7.016932, 0.76991, 19.826138], [7.452704, 6.395331, 0.160826], [5.314319, 3.324428, 0.765111], [7.435173, 1.777289, 1.032992], [5.325171, 5.87663, 1.65351], [7.455785, 4.373341, 1.914371], [5.31223, 1.237713, 2.527618], [7.480338, 6.89911, 2.870238], [5.293002, 3.849101, 3.362913], [7.410826, 2.355627, 3.564217], [5.387998, 6.390279, 4.264439], [7.415097, 4.694662, 4.601301], [6.136617, 6.047238, 14.582852], [8.371118, 4.351622, 14.24599], [6.132346, 1.232956, 13.545768], [8.276122, 6.8928, 13.344464], [6.201858, 3.842791, 12.851789], [8.29535, 2.350869, 12.509169], [6.177305, 6.368559, 11.895922], [8.308291, 4.86527, 11.635061], [6.156693, 1.811293, 11.014543], [8.297439, 0.264154, 10.746662], [6.174224, 4.346569, 10.142377], [8.295412, 2.818672, 9.844587], [6.172198, 6.901087, 9.240302], [8.312943, 5.353948, 8.972421], [6.161345, 2.299971, 8.351903], [8.292331, 0.796682, 8.091042], [6.174286, 4.814372, 7.477795], [8.267778, 3.322451, 7.135175], [6.193514, 0.272442, 6.6425], [8.33729, 5.932286, 6.441196], [6.098518, 2.81362, 5.740974], [8.333019, 1.118003, 5.404112]]}}, {"cell": "Σ7(21-30) tilt boundary with one Cr", "site": "in place of one Ru, 0.0 Å from site 1, 10 neighbours at 2.34–2.68 Å and the next at 3.59, +1.2 µB", "energy_from_the_grain_eV": -0.193, "dft_version": "0.2.0", "k_mesh": [4, 5, 2], "energy_eV": -515859.3915232521, "stress_GPa": [[-1.5125, -0.0101, -0.2451], [-0.0101, -0.8861, -0.1378], [-0.2451, -0.1378, 1.2428]], "total_site_moment_bohr_magnetons": 0.64, "start_made_by": "relaxation in the learned potential PET-OMat", "start_angstrom": {"symbols": ["Ru", "Ru", "Cr", "Ru", "Ru", "Ru", "Ru", "Ru", "Ru", "Ru", "Ru", "Ru", "Ru", "Ru", "Ru", "Ru", "Ru", "Ru", "Ru", "Ru", "Ru", "Ru", "Ru", "Ru", "Ru", "Ru", "Ru", "Ru", "Ru", "Ru", "Ru", "Ru", "Ru", "Ru", "Ru", "Ru", "Ru", "Ru", "Ru", "Ru", "Ru", "Ru", "Ru", "Ru", "Ru", "Ru", "Ru", "Ru", "Ru", "Ru", "Ru", "Ru", "Ru", "Ru", "Ru", "Ru", "Ru", "Ru", "Ru", "Ru", "Ru", "Ru", "Ru", "Ru", "Ru", "Ru", "Ru", "Ru", "Ru", "Ru", "Ru", "Ru", "Ru", "Ru", "Ru", "Ru", "Ru", "Ru", "Ru", "Ru", "Ru", "Ru", "Ru", "Ru", "Ru", "Ru", "Ru", "Ru"], "cell": [[8.5232, 0.0, 0.0], [0.0, 7.153318, 0.0], [1.70464, 0.0, 19.963102]], "positions": [[2.790914, 2.511373, 15.386517], [4.822819, 0.799857, 15.721247], [2.819555, 4.809985, 16.440882], [4.90969, 3.338917, 16.632444], [2.732213, 0.265798, 17.090877], [4.876096, 5.918307, 17.417911], [2.760746, 2.816876, 18.064453], [4.882705, 1.293788, 18.328564], [2.773952, 5.377794, 18.92454], [4.898712, 3.84716, 19.214501], [2.758824, 0.773125, 19.819733], [3.192247, 6.395774, 0.14943], [1.057214, 3.32981, 0.75802], [3.176827, 1.781146, 1.026382], [1.067768, 5.881495, 1.646834], [3.196584, 4.376665, 1.91064], [1.054769, 1.241278, 2.521644], [3.222202, 6.902437, 2.86271], [1.03471, 3.851444, 3.362052], [3.151862, 2.356287, 3.566292], [1.126511, 6.397354, 4.26148], [3.156848, 4.698339, 4.600772], [1.88131, 6.016609, 14.67865], [4.08965, 4.377564, 14.290596], [1.869118, 1.223242, 13.565275], [4.002694, 6.890417, 13.368123], [1.939516, 3.835473, 12.883084], [4.028932, 2.350855, 12.538498], [1.910064, 6.363135, 11.917155], [4.039248, 4.862419, 11.651668], [1.889515, 1.810946, 11.035351], [4.030959, 0.26396, 10.76774], [1.907108, 4.34317, 10.15715], [4.028611, 2.817815, 9.86073], [1.905898, 6.899724, 9.260232], [4.046762, 5.35364, 8.988289], [1.896, 2.297519, 8.365307], [4.026283, 0.794882, 8.105653], [1.909575, 4.814667, 7.494757], [4.003647, 3.320669, 7.150593], [1.927722, 0.271659, 6.6531], [4.071243, 5.930425, 6.448198], [1.836925, 2.818275, 5.748722], [4.065786, 1.119923, 5.415263], [7.067647, 2.477785, 15.382754], [9.082143, 0.80318, 15.723321], [7.059353, 4.807696, 16.427102], [9.203931, 3.352306, 16.624966], [6.990597, 0.268647, 17.107276], [9.186093, 5.921834, 17.411726], [7.019348, 2.796653, 18.068619], [9.15489, 1.298561, 18.326957], [7.043535, 5.395909, 18.94071], [9.159101, 3.847311, 19.214976], [7.021061, 0.771143, 19.816424], [7.459294, 6.399208, 0.150961], [5.317836, 3.328593, 0.759797], [7.440014, 1.782224, 1.02551], [5.328705, 5.878731, 1.646585], [7.460061, 4.376648, 1.910272], [5.3166, 1.241089, 2.519712], [7.481434, 6.902334, 2.862872], [5.296081, 3.852734, 3.360955], [7.413214, 2.356625, 3.565653], [5.388503, 6.39786, 4.264442], [7.418413, 4.698366, 4.600739], [6.12556, 6.052383, 14.600423], [8.369098, 4.362578, 14.257002], [6.130173, 1.229873, 13.552882], [8.273688, 6.886335, 13.363995], [6.192953, 3.843151, 12.874018], [8.289369, 2.350039, 12.53222], [6.172177, 6.364704, 11.91435], [8.305462, 4.860805, 11.65269], [6.151001, 1.812378, 11.030423], [8.292817, 0.261599, 10.764799], [6.169081, 4.344977, 10.156962], [8.290804, 2.81627, 9.860139], [6.167226, 6.900303, 9.255297], [8.308158, 5.353542, 8.985968], [6.157613, 2.298011, 8.363334], [8.288787, 0.794511, 8.104273], [6.170773, 4.814693, 7.492373], [8.265399, 3.320685, 7.149338], [6.189106, 0.271663, 6.651915], [8.334875, 5.93008, 6.447276], [6.097955, 2.818131, 5.747675], [8.328635, 1.119213, 5.413879]]}, "relaxed_by_dft_angstrom": {"symbols": ["Ru", "Ru", "Cr", "Ru", "Ru", "Ru", "Ru", "Ru", "Ru", "Ru", "Ru", "Ru", "Ru", "Ru", "Ru", "Ru", "Ru", "Ru", "Ru", "Ru", "Ru", "Ru", "Ru", "Ru", "Ru", "Ru", "Ru", "Ru", "Ru", "Ru", "Ru", "Ru", "Ru", "Ru", "Ru", "Ru", "Ru", "Ru", "Ru", "Ru", "Ru", "Ru", "Ru", "Ru", "Ru", "Ru", "Ru", "Ru", "Ru", "Ru", "Ru", "Ru", "Ru", "Ru", "Ru", "Ru", "Ru", "Ru", "Ru", "Ru", "Ru", "Ru", "Ru", "Ru", "Ru", "Ru", "Ru", "Ru", "Ru", "Ru", "Ru", "Ru", "Ru", "Ru", "Ru", "Ru", "Ru", "Ru", "Ru", "Ru", "Ru", "Ru", "Ru", "Ru", "Ru", "Ru", "Ru", "Ru"], "cell": [[8.5232, 0.0, 0.0], [0.0, 7.153318, 0.0], [1.70464, 0.0, 19.963102]], "positions": [[2.79109, 2.506035, 15.388211], [4.819767, 0.79181, 15.723807], [2.830393, 4.822708, 16.447634], [4.916451, 3.334839, 16.629087], [2.734303, 0.268928, 17.100074], [4.883486, 5.92209, 17.425342], [2.765298, 2.816406, 18.064596], [4.88813, 1.296911, 18.328061], [2.775708, 5.384146, 18.93236], [4.898948, 3.847291, 19.214522], [2.760345, 0.77652, 19.818692], [3.195985, 6.399576, 0.150617], [1.060908, 3.332355, 0.758193], [3.178708, 1.782505, 1.027473], [1.070503, 5.882913, 1.648444], [3.200486, 4.379461, 1.910116], [1.056994, 1.244224, 2.522907], [3.222989, 6.903263, 2.861819], [1.039114, 3.852405, 3.362875], [3.157269, 2.358114, 3.565783], [1.127219, 6.399473, 4.261249], [3.161565, 4.698868, 4.596811], [1.874553, 6.026044, 14.67856], [4.088803, 4.364221, 14.283961], [1.870514, 1.218457, 13.569865], [4.002718, 6.882446, 13.367681], [1.933977, 3.834288, 12.874858], [4.024385, 2.346806, 12.534072], [1.906798, 6.3581, 11.916228], [4.035608, 4.861518, 11.651237], [1.885199, 1.808014, 11.037144], [4.028594, 0.261257, 10.768828], [1.907852, 4.341167, 10.157461], [4.026407, 2.814078, 9.856479], [1.903722, 6.897778, 9.261926], [4.045587, 5.35258, 8.98885], [1.892703, 2.294152, 8.364847], [4.024247, 0.792051, 8.106397], [1.9062, 4.811625, 7.495529], [4.002004, 3.317681, 7.150975], [1.923809, 0.270229, 6.655252], [4.071156, 5.92777, 6.448771], [1.834839, 2.819974, 5.747831], [4.05817, 1.117735, 5.419269], [7.062857, 2.472676, 15.38462], [9.083736, 0.809809, 15.72312], [7.060783, 4.81499, 16.422021], [9.199733, 3.356608, 16.620365], [6.994677, 0.272373, 17.10694], [9.181274, 5.924862, 17.403741], [7.025402, 2.804045, 18.072232], [9.159983, 1.303004, 18.323813], [7.049096, 5.393948, 18.940418], [9.163004, 3.847914, 19.215333], [7.023795, 0.776102, 19.818417], [7.460909, 6.403068, 0.155297], [5.32168, 3.328344, 0.76159], [7.442191, 1.784342, 1.02563], [5.330134, 5.88047, 1.648037], [7.462752, 4.380348, 1.909791], [5.318881, 1.243248, 2.515845], [7.483268, 6.902533, 2.859894], [5.300147, 3.855955, 3.362107], [7.414826, 2.358276, 3.565417], [5.38935, 6.401998, 4.263864], [7.423442, 4.698802, 4.596783], [6.126926, 6.052067, 14.596806], [8.369896, 4.35854, 14.252785], [6.123265, 1.231691, 13.555336], [8.270642, 6.881769, 13.365349], [6.18677, 3.843201, 12.870766], [8.287544, 2.34779, 12.53399], [6.170423, 6.363629, 11.911678], [8.301987, 4.860749, 11.649772], [6.146835, 1.810354, 11.030954], [8.291814, 0.257761, 10.765771], [6.167899, 4.344591, 10.15679], [8.287887, 2.813164, 9.857831], [6.164652, 6.89851, 9.256052], [8.306944, 5.351677, 8.985616], [6.155105, 2.295741, 8.362619], [8.28659, 0.791592, 8.10541], [6.167031, 4.811712, 7.494694], [8.263797, 3.319035, 7.150029], [6.185096, 0.272004, 6.652755], [8.333192, 5.927812, 6.448428], [6.09622, 2.820267, 5.747365], [8.322955, 1.11717, 5.414859]]}}, {"cell": "Σ7(21-30) tilt boundary with one Cr", "site": "in place of one Ru, 0.0 Å from site 7, 12 neighbours at 2.59–2.74 Å and the next at 3.72, +1.8 µB", "energy_from_the_grain_eV": -0.043, "dft_version": "0.2.0", "k_mesh": [4, 5, 2], "energy_eV": -515859.2496745206, "stress_GPa": [[-1.6002, 0.0148, -0.1783], [0.0148, -1.0331, 0.0273], [-0.1783, 0.0273, 0.5526]], "total_site_moment_bohr_magnetons": 0.72, "start_made_by": "relaxation in the learned potential PET-OMat", "start_angstrom": {"symbols": ["Ru", "Ru", "Ru", "Ru", "Ru", "Ru", "Ru", "Ru", "Ru", "Ru", "Ru", "Ru", "Ru", "Ru", "Ru", "Ru", "Ru", "Ru", "Ru", "Ru", "Ru", "Ru", "Ru", "Ru", "Ru", "Ru", "Ru", "Ru", "Ru", "Ru", "Ru", "Ru", "Ru", "Ru", "Ru", "Ru", "Ru", "Cr", "Ru", "Ru", "Ru", "Ru", "Ru", "Ru", "Ru", "Ru", "Ru", "Ru", "Ru", "Ru", "Ru", "Ru", "Ru", "Ru", "Ru", "Ru", "Ru", "Ru", "Ru", "Ru", "Ru", "Ru", "Ru", "Ru", "Ru", "Ru", "Ru", "Ru", "Ru", "Ru", "Ru", "Ru", "Ru", "Ru", "Ru", "Ru", "Ru", "Ru", "Ru", "Ru", "Ru", "Ru", "Ru", "Ru", "Ru", "Ru", "Ru", "Ru"], "cell": [[8.5232, 0.0, 0.0], [0.0, 7.153318, 0.0], [1.70464, 0.0, 19.963102]], "positions": [[2.790153, 2.47338, 15.391661], [4.819416, 0.776301, 15.726037], [2.796806, 4.814158, 16.426701], [4.913674, 3.319976, 16.630563], [2.727268, 0.27061, 17.124079], [4.895439, 5.931268, 17.467492], [2.751511, 2.79662, 18.079148], [4.882265, 1.293549, 18.34073], [2.771808, 5.391564, 18.96178], [4.893169, 3.845359, 19.230201], [2.754304, 0.774008, 19.833623], [3.190203, 6.398997, 0.170611], [1.052521, 3.328783, 0.773567], [3.172712, 1.781038, 1.041859], [1.062145, 5.880947, 1.662675], [3.193809, 4.376247, 1.925611], [1.050907, 1.241467, 2.537356], [3.218541, 6.905275, 2.876912], [1.034607, 3.853702, 3.373972], [3.150389, 2.356771, 3.576172], [1.130444, 6.395452, 4.273412], [3.152327, 4.701619, 4.620859], [1.877075, 6.047292, 14.582019], [4.108978, 4.350981, 14.24889], [1.87275, 1.233078, 13.54848], [4.015857, 6.895167, 13.340445], [1.940164, 3.84315, 12.852848], [4.034391, 2.349632, 12.509928], [1.917243, 6.369676, 11.893093], [4.047126, 4.863294, 11.637581], [1.893242, 1.809395, 11.014026], [4.035859, 0.273811, 10.7301], [1.916142, 4.34479, 10.145028], [4.033287, 2.798315, 9.840032], [1.929884, 6.909689, 9.234106], [4.051789, 5.35945, 8.972091], [1.921666, 2.282626, 8.354926], [4.033906, 0.803764, 8.098422], [1.921058, 4.816381, 7.482574], [4.009247, 3.303855, 7.132889], [1.947836, 0.279317, 6.66649], [4.066143, 5.963625, 6.469769], [1.835968, 2.816121, 5.750335], [4.063838, 1.135453, 5.445229], [7.052101, 2.473158, 15.391232], [9.08153, 0.776996, 15.726232], [7.058019, 4.81411, 16.42675], [9.175344, 3.320785, 16.630496], [6.988671, 0.270469, 17.123595], [9.156951, 5.931527, 17.467511], [7.012917, 2.796474, 18.078838], [9.143653, 1.293829, 18.340092], [7.033377, 5.391754, 18.961831], [9.15457, 3.845201, 19.23002], [7.016367, 0.774315, 19.834161], [7.45167, 6.39976, 0.169739], [5.313049, 3.328777, 0.773764], [7.43475, 1.781795, 1.041092], [5.324831, 5.880527, 1.662888], [7.455421, 4.377178, 1.92395], [5.313021, 1.241662, 2.535747], [7.478134, 6.903554, 2.883191], [5.291622, 3.854607, 3.37412], [7.41061, 2.360435, 3.573427], [5.377779, 6.398958, 4.282193], [7.415331, 4.703905, 4.610581], [6.137765, 6.047397, 14.58194], [8.369851, 4.351972, 14.247969], [6.133552, 1.233583, 13.548071], [8.276408, 6.893808, 13.34393], [6.201148, 3.843062, 12.851312], [8.296002, 2.350965, 12.512212], [6.175391, 6.369635, 11.891705], [8.308578, 4.865605, 11.633733], [6.157898, 1.809931, 11.01351], [8.296628, 0.264794, 10.743671], [6.171212, 4.345433, 10.144027], [8.295278, 2.817117, 9.844234], [6.150292, 6.911297, 9.229205], [8.313643, 5.352926, 8.974849], [6.135067, 2.28012, 8.34954], [8.291438, 0.797643, 8.097629], [6.172841, 4.817389, 7.48129], [8.269034, 3.318815, 7.147327], [6.186205, 0.280027, 6.652779], [8.340954, 5.934469, 6.450439], [6.108943, 2.818319, 5.748877], [8.343206, 1.123321, 5.411622]]}, "relaxed_by_dft_angstrom": {"symbols": ["Ru", "Ru", "Ru", "Ru", "Ru", "Ru", "Ru", "Ru", "Ru", "Ru", "Ru", "Ru", "Ru", "Ru", "Ru", "Ru", "Ru", "Ru", "Ru", "Ru", "Ru", "Ru", "Ru", "Ru", "Ru", "Ru", "Ru", "Ru", "Ru", "Ru", "Ru", "Ru", "Ru", "Ru", "Ru", "Ru", "Ru", "Cr", "Ru", "Ru", "Ru", "Ru", "Ru", "Ru", "Ru", "Ru", "Ru", "Ru", "Ru", "Ru", "Ru", "Ru", "Ru", "Ru", "Ru", "Ru", "Ru", "Ru", "Ru", "Ru", "Ru", "Ru", "Ru", "Ru", "Ru", "Ru", "Ru", "Ru", "Ru", "Ru", "Ru", "Ru", "Ru", "Ru", "Ru", "Ru", "Ru", "Ru", "Ru", "Ru", "Ru", "Ru", "Ru", "Ru", "Ru", "Ru", "Ru", "Ru"], "cell": [[8.5232, 0.0, 0.0], [0.0, 7.153318, 0.0], [1.70464, 0.0, 19.963102]], "positions": [[2.788194, 2.471778, 15.393995], [4.817733, 0.771577, 15.728068], [2.796917, 4.813438, 16.427954], [4.911783, 3.317124, 16.630362], [2.726879, 0.268164, 17.126656], [4.894007, 5.929889, 17.468971], [2.750666, 2.79506, 18.080619], [4.881793, 1.292237, 18.340646], [2.772407, 5.389788, 18.962197], [4.891704, 3.843441, 19.230648], [2.752955, 0.772618, 19.832524], [3.18998, 6.396832, 0.168914], [1.051247, 3.326585, 0.774508], [3.170172, 1.77922, 1.0416], [1.061141, 5.877351, 1.660868], [3.192914, 4.374099, 1.924349], [1.04881, 1.238599, 2.537794], [3.215626, 6.901577, 2.87361], [1.034386, 3.852952, 3.375418], [3.148211, 2.356546, 3.576131], [1.13096, 6.394407, 4.271887], [3.155469, 4.700998, 4.615678], [1.880909, 6.047889, 14.580703], [4.109139, 4.34962, 14.247802], [1.869587, 1.2356, 13.548875], [4.018272, 6.896952, 13.342376], [1.940016, 3.846341, 12.851437], [4.033969, 2.352633, 12.508407], [1.917628, 6.371978, 11.895661], [4.047412, 4.868906, 11.637195], [1.896033, 1.810489, 11.012116], [4.038842, 0.270341, 10.735596], [1.916578, 4.348708, 10.147454], [4.033874, 2.806908, 9.839741], [1.917997, 6.90805, 9.238148], [4.054055, 5.359937, 8.975685], [1.909291, 2.293225, 8.353814], [4.039771, 0.804929, 8.11093], [1.919083, 4.8189, 7.479776], [4.012026, 3.317448, 7.130983], [1.943792, 0.280203, 6.666484], [4.071561, 5.956998, 6.465526], [1.835564, 2.814626, 5.750541], [4.059026, 1.139478, 5.439307], [7.048719, 2.471309, 15.394782], [9.08249, 0.77383, 15.728976], [7.058237, 4.813008, 16.427831], [9.173415, 3.317528, 16.63023], [6.988621, 0.268643, 17.123716], [9.155102, 5.929669, 17.468613], [7.011988, 2.795062, 18.080874], [9.14273, 1.291841, 18.339848], [7.034488, 5.390165, 18.962473], [9.153069, 3.84258, 19.230369], [7.014628, 0.773318, 19.833817], [7.451289, 6.397595, 0.169278], [5.31302, 3.326995, 0.774798], [7.433516, 1.778656, 1.040711], [5.322852, 5.877632, 1.663844], [7.455277, 4.375378, 1.924641], [5.311004, 1.23756, 2.530741], [7.476863, 6.900281, 2.878099], [5.290963, 3.854665, 3.375191], [7.402358, 2.356279, 3.571615], [5.37792, 6.400887, 4.280264], [7.417943, 4.698261, 4.607576], [6.139421, 6.047798, 14.581684], [8.370166, 4.349523, 14.247841], [6.133485, 1.236407, 13.548613], [8.277858, 6.894323, 13.348518], [6.201746, 3.845866, 12.850355], [8.2967, 2.352216, 12.505949], [6.177891, 6.370448, 11.895042], [8.309088, 4.870097, 11.638143], [6.156523, 1.81244, 11.013242], [8.297496, 0.269013, 10.746461], [6.174273, 4.349131, 10.146929], [8.295547, 2.815974, 9.848711], [6.163745, 6.9094, 9.232871], [8.317195, 5.351746, 8.969687], [6.152515, 2.291565, 8.35066], [8.297783, 0.800355, 8.09574], [6.173896, 4.819149, 7.481171], [8.270037, 3.322601, 7.142395], [6.191642, 0.283066, 6.649332], [8.337025, 5.936149, 6.448689], [6.103498, 2.817209, 5.7516], [8.34652, 1.123295, 5.401765]]}}, {"cell": "Σ7(21-30) tilt boundary with one Cr", "site": "in place of one Ru, 0.0 Å from site 9, with like sites only 2.65 Å apart, 12 neighbours at 2.60–2.71 Å and the next at 3.76, +1.9 µB", "energy_from_the_grain_eV": 0.017, "dft_version": "0.2.0", "k_mesh": [4, 5, 2], "energy_eV": -515859.1899058348, "stress_GPa": [[-1.6914, -0.0084, -0.1838], [-0.0084, -1.0977, 0.0354], [-0.1838, 0.0354, 0.529]], "total_site_moment_bohr_magnetons": 0.8, "start_made_by": "relaxation in the learned potential PET-OMat", "start_angstrom": {"symbols": ["Ru", "Ru", "Ru", "Ru", "Ru", "Ru", "Ru", "Ru", "Ru", "Ru", "Ru", "Ru", "Ru", "Ru", "Ru", "Ru", "Ru", "Ru", "Ru", "Ru", "Ru", "Ru", "Ru", "Ru", "Ru", "Ru", "Ru", "Ru", "Ru", "Ru", "Ru", "Ru", "Ru", "Ru", "Ru", "Ru", "Ru", "Ru", "Ru", "Ru", "Ru", "Ru", "Ru", "Ru", "Ru", "Ru", "Ru", "Ru", "Ru", "Ru", "Ru", "Ru", "Ru", "Ru", "Ru", "Ru", "Ru", "Ru", "Ru", "Ru", "Ru", "Ru", "Ru", "Ru", "Ru", "Ru", "Ru", "Ru", "Ru", "Ru", "Ru", "Ru", "Ru", "Ru", "Ru", "Ru", "Ru", "Ru", "Ru", "Ru", "Cr", "Ru", "Ru", "Ru", "Ru", "Ru", "Ru", "Ru"], "cell": [[8.5232, 0.0, 0.0], [0.0, 7.153318, 0.0], [1.70464, 0.0, 19.963102]], "positions": [[2.791936, 2.471815, 15.390161], [4.821979, 0.777101, 15.725799], [2.796807, 4.811294, 16.425749], [4.914853, 3.318109, 16.629397], [2.728126, 0.268143, 17.122296], [4.895751, 5.928853, 17.465646], [2.751749, 2.793617, 18.078192], [4.88244, 1.290707, 18.339531], [2.771711, 5.388762, 18.960136], [4.892936, 3.842206, 19.228857], [2.754292, 0.770898, 19.833029], [3.190148, 6.396152, 0.168996], [1.051189, 3.325479, 0.77253], [3.172304, 1.778453, 1.041104], [1.062483, 5.87685, 1.662046], [3.192266, 4.37323, 1.922972], [1.049813, 1.237831, 2.53528], [3.217507, 6.900948, 2.87939], [1.028105, 3.849836, 3.372575], [3.146116, 2.357856, 3.573771], [1.125485, 6.392721, 4.273286], [3.150921, 4.699507, 4.61374], [1.876064, 6.050934, 14.584522], [4.108673, 4.352911, 14.24764], [1.871314, 1.237887, 13.546143], [4.015126, 6.895254, 13.345501], [1.940265, 3.845185, 12.850968], [4.036308, 2.35533, 12.507263], [1.916345, 6.372019, 11.896509], [4.049704, 4.868025, 11.636167], [1.895836, 1.815036, 11.012709], [4.036693, 0.270148, 10.746992], [1.913751, 4.35198, 10.143559], [4.050351, 2.820441, 9.830459], [1.911371, 6.909229, 9.240902], [4.053326, 5.358725, 8.975647], [1.900641, 2.304128, 8.356166], [4.058079, 0.823332, 8.095852], [1.914849, 4.818351, 7.483246], [4.021745, 3.318911, 7.155369], [1.935737, 0.277301, 6.652139], [4.080319, 5.939133, 6.450014], [1.837435, 2.815776, 5.750236], [4.072754, 1.122093, 5.415234], [7.054222, 2.470425, 15.388372], [9.081782, 0.776721, 15.726596], [7.058355, 4.810612, 16.425762], [9.176532, 3.318083, 16.630172], [6.989649, 0.267702, 17.123119], [9.157364, 5.928758, 17.465825], [7.013523, 2.793459, 18.078104], [9.14393, 1.290488, 18.340369], [7.033615, 5.388326, 18.960276], [9.154431, 3.842055, 19.229467], [7.015905, 0.770847, 19.833363], [7.451393, 6.395508, 0.169678], [5.313169, 3.325182, 0.772387], [7.434253, 1.777524, 1.041729], [5.323588, 5.875686, 1.662732], [7.454145, 4.372308, 1.924888], [5.311711, 1.238121, 2.534762], [7.478854, 6.898754, 2.879012], [5.292135, 3.849297, 3.374776], [7.407059, 2.353638, 3.577836], [5.386918, 6.391577, 4.272361], [7.411765, 4.693483, 4.617558], [6.13914, 6.05043, 14.584122], [8.371562, 4.353107, 14.248369], [6.127684, 1.237888, 13.542491], [8.27698, 6.896795, 13.345602], [6.202194, 3.845814, 12.857241], [8.294448, 2.354183, 12.510634], [6.177916, 6.373175, 11.895783], [8.306658, 4.867706, 11.637059], [6.158296, 1.81362, 10.992916], [8.298377, 0.269132, 10.747208], [6.175075, 4.344035, 10.133361], [8.281701, 2.819156, 9.833623], [6.172415, 6.920418, 9.246091], [8.311496, 5.355932, 8.975802], [6.16638, 2.303231, 8.362835], [8.269345, 0.8192, 8.098356], [6.17489, 4.799824, 7.498448], [8.250828, 3.310893, 7.157527], [6.194531, 0.298965, 6.656984], [8.33171, 5.938085, 6.451146], [6.098573, 2.808456, 5.777244], [8.338803, 1.122253, 5.415945]]}, "relaxed_by_dft_angstrom": {"symbols": ["Ru", "Ru", "Ru", "Ru", "Ru", "Ru", "Ru", "Ru", "Ru", "Ru", "Ru", "Ru", "Ru", "Ru", "Ru", "Ru", "Ru", "Ru", "Ru", "Ru", "Ru", "Ru", "Ru", "Ru", "Ru", "Ru", "Ru", "Ru", "Ru", "Ru", "Ru", "Ru", "Ru", "Ru", "Ru", "Ru", "Ru", "Ru", "Ru", "Ru", "Ru", "Ru", "Ru", "Ru", "Ru", "Ru", "Ru", "Ru", "Ru", "Ru", "Ru", "Ru", "Ru", "Ru", "Ru", "Ru", "Ru", "Ru", "Ru", "Ru", "Ru", "Ru", "Ru", "Ru", "Ru", "Ru", "Ru", "Ru", "Ru", "Ru", "Ru", "Ru", "Ru", "Ru", "Ru", "Ru", "Ru", "Ru", "Ru", "Ru", "Cr", "Ru", "Ru", "Ru", "Ru", "Ru", "Ru", "Ru"], "cell": [[8.5232, 0.0, 0.0], [0.0, 7.153318, 0.0], [1.70464, 0.0, 19.963102]], "positions": [[2.790234, 2.470772, 15.394386], [4.823347, 0.774758, 15.727639], [2.798172, 4.811827, 16.427772], [4.914412, 3.316879, 16.628499], [2.729509, 0.268507, 17.123388], [4.895445, 5.929479, 17.466513], [2.752904, 2.794391, 18.08022], [4.883706, 1.291579, 18.339099], [2.774634, 5.38926, 18.960553], [4.893746, 3.842688, 19.228798], [2.755206, 0.771917, 19.832125], [3.192359, 6.396316, 0.167526], [1.05359, 3.326055, 0.772318], [3.172162, 1.778522, 1.040125], [1.064102, 5.876698, 1.659968], [3.195164, 4.373984, 1.92112], [1.050116, 1.238002, 2.533295], [3.219165, 6.901695, 2.87579], [1.032282, 3.852547, 3.372425], [3.149607, 2.358134, 3.571824], [1.12749, 6.394448, 4.269756], [3.157088, 4.698593, 4.607816], [1.878344, 6.049053, 14.583715], [4.108075, 4.352042, 14.248167], [1.869548, 1.238229, 13.550992], [4.015371, 6.8944, 13.346846], [1.938781, 3.84838, 12.851719], [4.034205, 2.355849, 12.507995], [1.915457, 6.373936, 11.897889], [4.04686, 4.870992, 11.638403], [1.893964, 1.813035, 11.014009], [4.034992, 0.270468, 10.748109], [1.912256, 4.354364, 10.143606], [4.03489, 2.82027, 9.836915], [1.908853, 6.906641, 9.247233], [4.056224, 5.35397, 8.975497], [1.898886, 2.303832, 8.360006], [4.037302, 0.816418, 8.098099], [1.909925, 4.821724, 7.489134], [4.012285, 3.316829, 7.152159], [1.933823, 0.276942, 6.650486], [4.079955, 5.936374, 6.449388], [1.834809, 2.819724, 5.747865], [4.061297, 1.118406, 5.417439], [7.053588, 2.468825, 15.389718], [9.082843, 0.773841, 15.729645], [7.058638, 4.811251, 16.426495], [9.175402, 3.31746, 16.630615], [6.990868, 0.267393, 17.124063], [9.157176, 5.929179, 17.46682], [7.01436, 2.793726, 18.079609], [9.145448, 1.291624, 18.340109], [7.036212, 5.388905, 18.959492], [9.15472, 3.842386, 19.229991], [7.016883, 0.772704, 19.83255], [7.452954, 6.395791, 0.168655], [5.314754, 3.326663, 0.772482], [7.434828, 1.778923, 1.041099], [5.325681, 5.875459, 1.663478], [7.456942, 4.374293, 1.92313], [5.314413, 1.239902, 2.53248], [7.479791, 6.898688, 2.874406], [5.293835, 3.852094, 3.375004], [7.410155, 2.3552, 3.576412], [5.387767, 6.396571, 4.271688], [7.416087, 4.697873, 4.611865], [6.141368, 6.050159, 14.581885], [8.371372, 4.351825, 14.248917], [6.122766, 1.23929, 13.542881], [8.277061, 6.897438, 13.348283], [6.201745, 3.847653, 12.856615], [8.294058, 2.353224, 12.511257], [6.177998, 6.372213, 11.896117], [8.306222, 4.87118, 11.639884], [6.157066, 1.812869, 10.996199], [8.29835, 0.268641, 10.747705], [6.174575, 4.345558, 10.138301], [8.290319, 2.819399, 9.839825], [6.170496, 6.915135, 9.245306], [8.309709, 5.354686, 8.975458], [6.166841, 2.2968, 8.365143], [8.285646, 0.811825, 8.09781], [6.173043, 4.804918, 7.492056], [8.261496, 3.311535, 7.156441], [6.190586, 0.290292, 6.64908], [8.336094, 5.936703, 6.446709], [6.092787, 2.810383, 5.769143], [8.335417, 1.123944, 5.414206]]}}, {"cell": "clean (11-22) twin boundary", "k_mesh": [5, 5, 2], "energy_eV": -471251.61963105586, "stress_GPa": [[1.8758, 0.0, -0.0], [0.0, 1.0378, 0.0626], [-0.0, 0.0626, -0.0302]], "total_site_moment_bohr_magnetons": 0.0, "start_made_by": "relaxation in the learned potential PET-OMat", "start_angstrom": {"symbols": ["Ru", "Ru", "Ru", "Ru", "Ru", "Ru", "Ru", "Ru", "Ru", "Ru", "Ru", "Ru", "Ru", "Ru", "Ru", "Ru", "Ru", "Ru", "Ru", "Ru", "Ru", "Ru", "Ru", "Ru", "Ru", "Ru", "Ru", "Ru", "Ru", "Ru", "Ru", "Ru", "Ru", "Ru", "Ru", "Ru", "Ru", "Ru", "Ru", "Ru", "Ru", "Ru", "Ru", "Ru", "Ru", "Ru", "Ru", "Ru", "Ru", "Ru", "Ru", "Ru", "Ru", "Ru", "Ru", "Ru", "Ru", "Ru", "Ru", "Ru", "Ru", "Ru", "Ru", "Ru", "Ru", "Ru", "Ru", "Ru", "Ru", "Ru", "Ru", "Ru", "Ru", "Ru", "Ru", "Ru", "Ru", "Ru", "Ru", "Ru"], "cell": [[4.682946, 5.046903, -0.0], [-4.682946, 5.046903, -0.0], [0.0, -1.429956, 23.09771]], "positions": [[1.936356, 5.600171, 18.012226], [-1.932537, 3.076719, 18.012226], [-0.398132, -0.16113, 19.093845], [0.40195, 2.362321, 19.093845], [1.94678, 4.169196, 20.263036], [-1.942961, 1.645745, 20.263036], [-0.384989, 3.447389, 21.38852], [0.388808, 0.923937, 21.38852], [-2.73082, 2.715819, 22.542495], [2.734638, 5.239271, 22.542495], [-0.389347, 8.474634, 0.574299], [0.393165, 5.951182, 0.574299], [1.956483, 2.696162, 1.728274], [-1.952665, 5.219613, 1.728274], [-0.394693, 7.021257, 2.853759], [-4.284434, 4.497806, 2.853759], [-2.739604, 6.30468, 4.02295], [2.743423, 3.781229, 4.02295], [-0.405117, 5.590282, 5.104569], [0.408935, 8.113734, 5.104569], [-0.401537, 6.307587, 16.762403], [0.405355, 3.784136, 16.762403], [1.936608, 5.595296, 15.511534], [2.750156, 3.071845, 15.511534], [-0.398147, 4.881123, 14.43096], [0.401965, 2.357672, 14.43096], [1.9464, 4.161735, 13.259635], [-1.942581, 1.638284, 13.259635], [-0.386938, 3.440941, 12.138965], [0.390757, 5.964393, 12.138965], [1.954535, 2.702609, 10.977829], [2.73223, 5.22606, 10.977829], [-0.395073, 1.981815, 9.85716], [0.398891, 4.505266, 9.85716], [1.943326, 6.30933, 8.685835], [2.743438, 3.785878, 8.685835], [-0.404865, 5.595157, 7.605261], [0.408683, 3.071705, 7.605261], [1.939936, 4.882866, 6.354392], [-1.936118, 7.406317, 6.354392], [-2.74659, 5.600171, 18.012226], [2.750408, 3.076719, 18.012226], [-0.398132, 4.885773, 19.093845], [0.40195, 7.409224, 19.093845], [-2.736166, 4.169196, 20.263036], [-1.942961, 6.692647, 20.263036], [4.297956, 3.447389, 21.38852], [0.388808, 5.97084, 21.38852], [1.952126, 2.715819, 22.542495], [-1.948308, 5.239271, 22.542495], [-0.389347, 3.427731, 0.574299], [0.393165, 0.904279, 0.574299], [1.956483, 7.743064, 1.728274], [2.730281, 5.219613, 1.728274], [-0.394693, 1.974354, 2.853759], [0.398511, 4.497806, 2.853759], [1.943341, 6.30468, 4.02295], [-1.939523, 3.781229, 4.02295], [-0.405117, 0.54338, 5.104569], [0.408935, 3.066831, 5.104569], [-0.401537, 1.260684, 16.762403], [-4.277591, 3.784136, 16.762403], [-2.746338, 5.595296, 15.511534], [-1.93279, 3.071845, 15.511534], [-0.398147, -0.16578, 14.43096], [0.401965, 7.404574, 14.43096], [-2.736546, 4.161735, 13.259635], [-1.942581, 6.685187, 13.259635], [-0.386938, 8.487844, 12.138965], [0.390757, 0.91749, 12.138965], [-2.728411, 2.702609, 10.977829], [-1.950716, 5.22606, 10.977829], [-0.395073, 7.028718, 9.85716], [-4.284054, 4.505266, 9.85716], [-2.73962, 6.30933, 8.685835], [-1.939508, 3.785878, 8.685835], [-0.404865, 0.548254, 7.605261], [0.408683, 8.118608, 7.605261], [-2.743009, 4.882866, 6.354392], [-1.936118, 2.359414, 6.354392]]}, "relaxed_by_dft_angstrom": {"symbols": ["Ru", "Ru", "Ru", "Ru", "Ru", "Ru", "Ru", "Ru", "Ru", "Ru", "Ru", "Ru", "Ru", "Ru", "Ru", "Ru", "Ru", "Ru", "Ru", "Ru", "Ru", "Ru", "Ru", "Ru", "Ru", "Ru", "Ru", "Ru", "Ru", "Ru", "Ru", "Ru", "Ru", "Ru", "Ru", "Ru", "Ru", "Ru", "Ru", "Ru", "Ru", "Ru", "Ru", "Ru", "Ru", "Ru", "Ru", "Ru", "Ru", "Ru", "Ru", "Ru", "Ru", "Ru", "Ru", "Ru", "Ru", "Ru", "Ru", "Ru", "Ru", "Ru", "Ru", "Ru", "Ru", "Ru", "Ru", "Ru", "Ru", "Ru", "Ru", "Ru", "Ru", "Ru", "Ru", "Ru", "Ru", "Ru", "Ru", "Ru"], "cell": [[4.682946, 5.046903, 0.0], [-4.682946, 5.046903, 0.0], [0.0, -1.429956, 23.09771]], "positions": [[1.939258, 5.599033, 18.01309], [-1.93544, 3.075581, 18.01309], [-0.406529, -0.155664, 19.085657], [0.410347, 2.367787, 19.085657], [1.948109, 4.169616, 20.267463], [-1.94429, 1.646165, 20.267463], [-0.388038, 3.449269, 21.385978], [0.391856, 0.925818, 21.385978], [-2.73107, 2.711311, 22.546359], [2.734889, 5.234763, 22.546359], [-0.389597, 8.479142, 0.570435], [0.393416, 5.95569, 0.570435], [1.953435, 2.694281, 1.730817], [-1.949617, 5.217732, 1.730817], [-0.393364, 7.020837, 2.849332], [-4.285763, 4.497385, 2.849332], [-2.748002, 6.299214, 4.031138], [2.75182, 3.775763, 4.031138], [-0.402215, 5.59142, 5.103704], [0.406033, 8.114872, 5.103704], [-0.407131, 6.328487, 16.761617], [0.41095, 3.805036, 16.761617], [1.941139, 5.592477, 15.512982], [2.745625, 3.069026, 15.512982], [-0.407214, 4.881771, 14.439165], [0.411032, 2.35832, 14.439165], [1.949992, 4.158378, 13.253565], [-1.946174, 1.634926, 13.253565], [-0.389799, 3.446224, 12.144681], [0.393618, 5.969675, 12.144681], [1.951674, 2.697327, 10.972114], [2.735091, 5.220778, 10.972114], [-0.391481, 1.985172, 9.86323], [0.395299, 4.508624, 9.86323], [1.934259, 6.308682, 8.67763], [2.752505, 3.78523, 8.67763], [-0.400334, 5.597976, 7.603812], [0.404152, 3.074524, 7.603812], [1.934342, 4.861966, 6.355178], [-1.930523, 7.385417, 6.355178], [-2.743688, 5.599033, 18.01309], [2.747506, 3.075581, 18.01309], [-0.406529, 4.891239, 19.085657], [0.410347, 7.41469, 19.085657], [-2.734837, 4.169616, 20.267463], [-1.94429, 6.693068, 20.267463], [4.294908, 3.449269, 21.385978], [0.391856, 5.972721, 21.385978], [1.951876, 2.711311, 22.546359], [-1.948057, 5.234763, 22.546359], [-0.389597, 3.432239, 0.570435], [0.393416, 0.908787, 0.570435], [1.953435, 7.741184, 1.730817], [2.733329, 5.217732, 1.730817], [-0.393364, 1.973934, 2.849332], [0.397183, 4.497385, 2.849332], [1.934944, 6.299214, 4.031138], [-1.931126, 3.775763, 4.031138], [-0.402215, 0.544517, 5.103704], [0.406033, 3.067969, 5.103704], [-0.407131, 1.281584, 16.761617], [-4.271996, 3.805036, 16.761617], [-2.741807, 5.592477, 15.512982], [-1.937321, 3.069026, 15.512982], [-0.407214, -0.165132, 14.439165], [0.411032, 7.405223, 14.439165], [-2.732954, 4.158378, 13.253565], [-1.946174, 6.681829, 13.253565], [-0.389799, 8.493127, 12.144681], [0.393618, 0.922772, 12.144681], [-2.731272, 2.697327, 10.972114], [-1.947855, 5.220778, 10.972114], [-0.391481, 7.032075, 9.86323], [-4.287647, 4.508624, 9.86323], [-2.748687, 6.308682, 8.67763], [-1.930441, 3.78523, 8.67763], [-0.400334, 0.551073, 7.603812], [0.404152, 8.121427, 7.603812], [-2.748604, 4.861966, 6.355178], [-1.930523, 2.338514, 6.355178]]}}, {"cell": "(11-22) twin boundary with one Cr", "site": "in place of one Ru, 0.0 Å from site 3, with like sites only 2.65 Å apart, 12 neighbours at 2.62–2.75 Å and the next at 3.78, +2.3 µB", "energy_from_the_grain_eV": -0.033, "dft_version": "0.2.0", "k_mesh": [5, 5, 2], "energy_eV": -468743.50795052893, "stress_GPa": [[1.8985, 0.0041, 0.0002], [0.0041, 1.0241, 0.0724], [0.0002, 0.0724, 0.2403]], "total_site_moment_bohr_magnetons": 1.03, "start_made_by": "relaxation in the learned potential PET-OMat", "start_angstrom": {"symbols": ["Ru", "Ru", "Ru", "Ru", "Ru", "Ru", "Ru", "Ru", "Ru", "Ru", "Ru", "Ru", "Ru", "Ru", "Ru", "Ru", "Ru", "Ru", "Ru", "Ru", "Ru", "Ru", "Ru", "Ru", "Ru", "Ru", "Ru", "Ru", "Ru", "Ru", "Ru", "Ru", "Ru", "Ru", "Ru", "Ru", "Ru", "Ru", "Ru", "Ru", "Ru", "Ru", "Ru", "Ru", "Ru", "Ru", "Ru", "Ru", "Ru", "Ru", "Ru", "Ru", "Ru", "Ru", "Ru", "Ru", "Ru", "Ru", "Ru", "Ru", "Ru", "Cr", "Ru", "Ru", "Ru", "Ru", "Ru", "Ru", "Ru", "Ru", "Ru", "Ru", "Ru", "Ru", "Ru", "Ru", "Ru", "Ru", "Ru", "Ru"], "cell": [[4.682946, 5.046903, 0.0], [-4.682946, 5.046903, 0.0], [0.0, -1.429956, 23.09771]], "positions": [[1.945749, 5.599716, 18.019128], [-1.946459, 3.083692, 18.011013], [-0.396258, -0.163643, 19.066143], [0.412722, 2.363368, 19.085315], [1.952312, 4.172354, 20.26881], [-1.937834, 1.65118, 20.26671], [-0.384349, 3.451716, 21.38621], [0.395963, 0.929604, 21.387419], [-2.727805, 2.713221, 22.546946], [2.739783, 5.237544, 22.546928], [-0.386125, 8.482474, 0.572016], [0.396935, 5.959603, 0.569997], [1.956917, 2.697092, 1.733696], [-1.945853, 5.220461, 1.732735], [-0.389441, 7.023428, 2.852458], [-4.282143, 4.499949, 2.852189], [-2.744217, 6.301732, 4.034828], [2.755552, 3.778516, 4.035224], [-0.397567, 5.593916, 5.108558], [0.409446, 8.117271, 5.108993], [-0.392298, 6.351612, 16.76723], [0.419993, 3.809542, 16.766634], [1.947834, 5.591668, 15.516717], [2.753861, 3.073751, 15.527471], [-0.4067, 4.883373, 14.449301], [0.413032, 2.351946, 14.449294], [1.954071, 4.159406, 13.261676], [-1.939889, 1.637434, 13.263654], [-0.385922, 3.447263, 12.15427], [0.396635, 5.969679, 12.154265], [1.955694, 2.698738, 10.981162], [2.740295, 5.221794, 10.981687], [-0.387101, 1.986794, 9.870677], [0.398703, 4.510538, 9.873316], [1.938418, 6.310325, 8.685518], [2.756348, 3.786688, 8.684903], [-0.396139, 5.599554, 7.611098], [0.408469, 3.076093, 7.609695], [1.938296, 4.86381, 6.360858], [-1.926548, 7.386364, 6.360833], [-2.749013, 5.589343, 18.010202], [2.757303, 3.082509, 18.008051], [-0.405749, 4.894261, 19.085567], [0.4188, 7.423305, 19.075393], [-2.731261, 4.170958, 20.266023], [-1.945559, 6.697623, 20.266891], [4.297635, 3.450698, 21.385581], [0.394737, 5.974824, 21.386509], [1.955964, 2.713831, 22.54653], [-1.944544, 5.236903, 22.5469], [-0.385493, 3.435212, 0.572361], [0.397005, 0.911219, 0.571342], [1.957472, 7.744461, 1.733028], [2.736441, 5.220731, 1.733041], [-0.389728, 1.976576, 2.852696], [0.400913, 4.499731, 2.852679], [1.938541, 6.301778, 4.03506], [-1.927413, 3.778505, 4.035257], [-0.397608, 0.546962, 5.108456], [0.409363, 3.070309, 5.108836], [-0.404478, 1.272575, 16.766589], [-4.266335, 3.812583, 16.765679], [-2.746441, 5.580932, 15.526209], [-1.949428, 3.074344, 15.524793], [-0.396885, -0.174948, 14.469435], [0.418824, 7.412225, 14.459429], [-2.729503, 4.157874, 13.26474], [-1.947607, 6.684109, 13.263332], [-0.386769, 8.493161, 12.155005], [0.397675, 0.92468, 12.153746], [-2.728053, 2.697988, 10.981131], [-1.944221, 5.221094, 10.981504], [-0.387704, 7.034072, 9.871032], [-4.284021, 4.509025, 9.872181], [-2.745132, 6.309937, 8.684564], [-1.926105, 3.786285, 8.685408], [-0.39633, 0.55265, 7.610701], [0.408387, 8.123037, 7.610251], [-2.744454, 4.863775, 6.360965], [-1.926712, 2.339442, 6.36088]]}, "relaxed_by_dft_angstrom": {"symbols": ["Ru", "Ru", "Ru", "Ru", "Ru", "Ru", "Ru", "Ru", "Ru", "Ru", "Ru", "Ru", "Ru", "Ru", "Ru", "Ru", "Ru", "Ru", "Ru", "Ru", "Ru", "Ru", "Ru", "Ru", "Ru", "Ru", "Ru", "Ru", "Ru", "Ru", "Ru", "Ru", "Ru", "Ru", "Ru", "Ru", "Ru", "Ru", "Ru", "Ru", "Ru", "Ru", "Ru", "Ru", "Ru", "Ru", "Ru", "Ru", "Ru", "Ru", "Ru", "Ru", "Ru", "Ru", "Ru", "Ru", "Ru", "Ru", "Ru", "Ru", "Ru", "Cr", "Ru", "Ru", "Ru", "Ru", "Ru", "Ru", "Ru", "Ru", "Ru", "Ru", "Ru", "Ru", "Ru", "Ru", "Ru", "Ru", "Ru", "Ru"], "cell": [[4.682946, 5.046903, 0.0], [-4.682946, 5.046903, 0.0], [0.0, -1.429956, 23.09771]], "positions": [[1.94711, 5.601347, 18.015042], [-1.93428, 3.080673, 18.016725], [-0.39831, -0.155946, 19.075248], [0.415038, 2.361447, 19.08111], [1.953063, 4.17149, 20.269253], [-1.940395, 1.649298, 20.270215], [-0.383535, 3.449349, 21.386809], [0.398369, 0.927714, 21.389458], [-2.727215, 2.715577, 22.549245], [2.737801, 5.237229, 22.548239], [-0.385881, 8.481239, 0.572884], [0.397412, 5.958774, 0.572205], [1.956895, 2.697189, 1.734186], [-1.946185, 5.221216, 1.733504], [-0.388919, 7.024283, 2.852798], [-4.283368, 4.500585, 2.852831], [-2.744856, 6.300586, 4.034215], [2.755164, 3.777705, 4.035209], [-0.399026, 5.593341, 5.109735], [0.40948, 8.117148, 5.108946], [-0.398847, 6.331951, 16.766208], [0.41157, 3.813856, 16.765834], [1.948823, 5.595687, 15.520657], [2.745634, 3.077337, 15.525108], [-0.403702, 4.884713, 14.446183], [0.415613, 2.352298, 14.452824], [1.954277, 4.16055, 13.261224], [-1.941731, 1.638264, 13.260394], [-0.385401, 3.445065, 12.15343], [0.396354, 5.967813, 12.155501], [1.954963, 2.698581, 10.982556], [2.737746, 5.223279, 10.980311], [-0.388124, 1.987973, 9.869465], [0.398381, 4.511773, 9.872371], [1.937317, 6.310081, 8.685591], [2.756624, 3.78746, 8.685294], [-0.397324, 5.599064, 7.610419], [0.407562, 3.075533, 7.609499], [1.938517, 4.864162, 6.360872], [-1.928077, 7.387641, 6.360828], [-2.741614, 5.597254, 18.014023], [2.748272, 3.083394, 18.010577], [-0.402539, 4.894285, 19.088346], [0.416567, 7.4166, 19.087156], [-2.730137, 4.166301, 20.264514], [-1.945317, 6.69528, 20.267162], [4.297484, 3.45065, 21.388743], [0.395402, 5.972185, 21.384536], [1.955304, 2.712457, 22.546185], [-1.945284, 5.238332, 22.546562], [-0.386075, 3.435, 0.574296], [0.397129, 0.910015, 0.573294], [1.956748, 7.744145, 1.733371], [2.737105, 5.220867, 1.734156], [-0.389289, 1.976674, 2.852694], [0.3999, 4.499531, 2.853582], [1.937984, 6.301563, 4.035177], [-1.927099, 3.778333, 4.035424], [-0.398991, 0.546723, 5.108929], [0.409479, 3.069677, 5.108959], [-0.399499, 1.299608, 16.765986], [-4.264245, 3.779081, 16.766121], [-2.740538, 5.592093, 15.521617], [-1.937005, 3.07499, 15.519322], [-0.398727, -0.165287, 14.460438], [0.417239, 7.407099, 14.44659], [-2.728956, 4.155203, 13.266338], [-1.946644, 6.684486, 13.263441], [-0.387107, 8.493494, 12.150986], [0.399201, 0.923859, 12.150254], [-2.727804, 2.701784, 10.978949], [-1.945011, 5.224623, 10.981997], [-0.38731, 7.033984, 9.870935], [-4.284898, 4.510085, 9.870634], [-2.745895, 6.310461, 8.68453], [-1.927476, 3.787031, 8.685326], [-0.396827, 0.551909, 7.609333], [0.407169, 8.12225, 7.609501], [-2.744243, 4.863952, 6.361253], [-1.928093, 2.340849, 6.35989]]}}, {"cell": "(11-22) twin boundary with one Cr", "site": "in place of one Ru, 0.0 Å from site 4, with like sites only 2.63 Å apart, 12 neighbours at 2.62–2.73 Å and the next at 3.73, +1.9 µB", "energy_from_the_grain_eV": -0.028, "dft_version": "0.2.0", "k_mesh": [5, 5, 2], "energy_eV": -468743.50188493857, "stress_GPa": [[2.187, 0.0035, -0.0142], [0.0035, 1.3186, 0.0777], [-0.0142, 0.0777, 0.3522]], "total_site_moment_bohr_magnetons": 0.72, "start_made_by": "relaxation in the learned potential PET-OMat", "start_angstrom": {"symbols": ["Ru", "Ru", "Ru", "Ru", "Ru", "Ru", "Ru", "Ru", "Ru", "Ru", "Ru", "Ru", "Ru", "Ru", "Ru", "Ru", "Ru", "Ru", "Ru", "Ru", "Ru", "Ru", "Ru", "Ru", "Ru", "Ru", "Ru", "Ru", "Ru", "Ru", "Ru", "Ru", "Ru", "Ru", "Ru", "Ru", "Ru", "Ru", "Ru", "Ru", "Ru", "Ru", "Ru", "Ru", "Ru", "Ru", "Ru", "Ru", "Ru", "Ru", "Ru", "Ru", "Ru", "Ru", "Ru", "Ru", "Ru", "Ru", "Ru", "Ru", "Ru", "Ru", "Ru", "Ru", "Ru", "Ru", "Ru", "Ru", "Ru", "Ru", "Ru", "Ru", "Ru", "Cr", "Ru", "Ru", "Ru", "Ru", "Ru", "Ru"], "cell": [[4.682946, 5.046903, 0.0], [-4.682946, 5.046903, 0.0], [0.0, -1.429956, 23.09771]], "positions": [[1.94274, 5.600656, 18.014579], [-1.930311, 3.077943, 18.01405], [-0.402468, -0.153028, 19.089042], [0.414457, 2.369729, 19.087569], [1.952064, 4.171749, 20.270944], [-1.940411, 1.648442, 20.270923], [-0.384355, 3.451541, 21.391238], [0.395472, 0.928194, 21.391271], [-2.727146, 2.71376, 22.552778], [2.738242, 5.237131, 22.552739], [-0.38573, 8.481676, 0.578655], [0.396873, 5.957845, 0.578001], [1.957161, 2.696725, 1.740032], [-1.946481, 5.220089, 1.739768], [-0.389912, 7.022235, 2.859443], [-4.283363, 4.499159, 2.861991], [-2.744887, 6.300972, 4.040888], [2.754851, 3.777449, 4.043982], [-0.396286, 5.595262, 5.116127], [0.409388, 8.118359, 5.117535], [-0.403065, 6.330207, 16.762218], [0.416044, 3.80556, 16.759764], [1.946099, 5.594651, 15.511328], [2.751726, 3.071586, 15.511207], [-0.40189, 4.884407, 14.4353], [0.415497, 2.360737, 14.437003], [1.953493, 4.161438, 13.250344], [-1.945911, 1.635303, 13.251388], [-0.387708, 3.449308, 12.142869], [0.397035, 5.979002, 12.139807], [1.953623, 2.699697, 10.974537], [2.747788, 5.214423, 10.963892], [-0.381524, 1.96882, 9.866826], [0.400808, 4.508956, 9.867885], [1.939867, 6.307788, 8.686007], [2.763467, 3.792135, 8.696188], [-0.399959, 5.598302, 7.61579], [0.408994, 3.067878, 7.618281], [1.935956, 4.862623, 6.366225], [-1.930302, 7.387141, 6.362452], [-2.739585, 5.60108, 18.014626], [2.75271, 3.077858, 18.013733], [-0.402436, 4.89393, 19.089434], [0.414441, 7.416568, 19.087751], [-2.730842, 4.17167, 20.271072], [-1.940404, 6.695551, 20.271124], [4.298574, 3.451563, 21.391348], [0.395508, 5.975181, 21.391346], [1.955714, 2.713641, 22.552745], [-1.944507, 5.237174, 22.552616], [-0.385882, 3.434281, 0.578403], [0.397052, 0.910943, 0.578028], [1.956458, 7.743866, 1.740202], [2.736516, 5.220253, 1.739193], [-0.390042, 1.975457, 2.8596], [0.400208, 4.499009, 2.85909], [1.938398, 6.301576, 4.041804], [-1.927385, 3.778401, 4.042233], [-0.398466, 0.5432, 5.117398], [0.408344, 3.068611, 5.11603], [-0.402854, 1.282824, 16.761433], [-4.267172, 3.80635, 16.761202], [-2.737791, 5.595293, 15.511738], [-1.932294, 3.071843, 15.512029], [-0.403478, -0.16072, 14.435012], [0.416298, 7.405914, 14.438703], [-2.729466, 4.161473, 13.251186], [-1.938679, 6.681679, 13.25137], [-0.375977, 8.504799, 12.119316], [0.402941, 0.917688, 12.131223], [-2.746793, 2.718279, 10.9606], [-1.963744, 5.221005, 10.973082], [-0.382072, 7.051799, 9.870243], [-4.283977, 4.509962, 9.86349], [-2.761115, 6.294676, 8.696841], [-1.940721, 3.788822, 8.683682], [-0.384651, 0.536479, 7.636223], [0.413427, 8.13099, 7.631752], [-2.745618, 4.861866, 6.368413], [-1.923679, 2.337457, 6.367387]]}, "relaxed_by_dft_angstrom": {"symbols": ["Ru", "Ru", "Ru", "Ru", "Ru", "Ru", "Ru", "Ru", "Ru", "Ru", "Ru", "Ru", "Ru", "Ru", "Ru", "Ru", "Ru", "Ru", "Ru", "Ru", "Ru", "Ru", "Ru", "Ru", "Ru", "Ru", "Ru", "Ru", "Ru", "Ru", "Ru", "Ru", "Ru", "Ru", "Ru", "Ru", "Ru", "Ru", "Ru", "Ru", "Ru", "Ru", "Ru", "Ru", "Ru", "Ru", "Ru", "Ru", "Ru", "Ru", "Ru", "Ru", "Ru", "Ru", "Ru", "Ru", "Ru", "Ru", "Ru", "Ru", "Ru", "Ru", "Ru", "Ru", "Ru", "Ru", "Ru", "Ru", "Ru", "Ru", "Ru", "Ru", "Ru", "Cr", "Ru", "Ru", "Ru", "Ru", "Ru", "Ru"], "cell": [[4.682946, 5.046903, 0.0], [-4.682946, 5.046903, 0.0], [0.0, -1.429956, 23.09771]], "positions": [[1.942477, 5.601894, 18.01557], [-1.931392, 3.078082, 18.014838], [-0.403155, -0.153174, 19.090167], [0.414022, 2.370057, 19.090028], [1.95215, 4.171779, 20.271846], [-1.941826, 1.647999, 20.2722], [-0.384522, 3.451639, 21.390904], [0.394974, 0.928322, 21.39073], [-2.727996, 2.714166, 22.552252], [2.737336, 5.237377, 22.552697], [-0.385758, 8.481694, 0.577668], [0.39604, 5.957557, 0.577039], [1.956697, 2.697257, 1.738319], [-1.947125, 5.220783, 1.738394], [-0.389226, 7.023007, 2.856772], [-4.285057, 4.500135, 2.861909], [-2.744215, 6.300725, 4.038887], [2.753149, 3.776469, 4.041059], [-0.395816, 5.593879, 5.11431], [0.409964, 8.116179, 5.116791], [-0.402786, 6.329919, 16.765615], [0.414515, 3.805472, 16.761792], [1.946105, 5.593305, 15.513118], [2.750105, 3.068849, 15.513948], [-0.403874, 4.883293, 14.440305], [0.415457, 2.364934, 14.439742], [1.955503, 4.160435, 13.253814], [-1.946153, 1.635389, 13.254253], [-0.386801, 3.444759, 12.146212], [0.397094, 5.977698, 12.140173], [1.955064, 2.700577, 10.972778], [2.742469, 5.215846, 10.967579], [-0.384138, 1.980393, 9.865378], [0.403319, 4.509517, 9.866885], [1.937184, 6.30847, 8.684305], [2.765515, 3.794877, 8.693821], [-0.398386, 5.59794, 7.610203], [0.413636, 3.069068, 7.6144], [1.93706, 4.862282, 6.359502], [-1.929595, 7.389231, 6.359874], [-2.739977, 5.602322, 18.014972], [2.751226, 3.079005, 18.014676], [-0.402598, 4.893713, 19.090594], [0.41366, 7.417187, 19.089987], [-2.730399, 4.171274, 20.271667], [-1.942074, 6.695339, 20.27196], [4.298347, 3.451486, 21.390933], [0.39524, 5.97521, 21.391038], [1.955145, 2.713661, 22.552121], [-1.944974, 5.237074, 22.551998], [-0.386244, 3.433839, 0.576757], [0.396542, 0.910617, 0.57697], [1.955424, 7.744115, 1.738845], [2.736545, 5.219979, 1.736534], [-0.389856, 1.97659, 2.85549], [0.39909, 4.499583, 2.856337], [1.938737, 6.300861, 4.037785], [-1.925992, 3.777512, 4.03774], [-0.400295, 0.545703, 5.113389], [0.405323, 3.069185, 5.111186], [-0.402562, 1.281746, 16.765651], [-4.268368, 3.807006, 16.764751], [-2.738299, 5.592912, 15.514456], [-1.933869, 3.06974, 15.513944], [-0.403902, -0.162893, 14.440534], [0.417422, 7.405207, 14.442741], [-2.728612, 4.16332, 13.250688], [-1.941051, 6.678973, 13.251992], [-0.379383, 8.493898, 12.133136], [0.400765, 0.919337, 12.137638], [-2.738983, 2.707391, 10.970538], [-1.956093, 5.221245, 10.976428], [-0.383385, 7.04008, 9.871338], [-4.281013, 4.514592, 9.875484], [-2.754871, 6.303716, 8.689575], [-1.932642, 3.785965, 8.679019], [-0.389127, 0.542755, 7.622156], [0.415379, 8.132894, 7.623083], [-2.74519, 4.86372, 6.367625], [-1.924205, 2.340204, 6.365735]]}}, {"cell": "(11-22) twin boundary with one Cr", "site": "in place of one Ru, 0.0 Å from site 1, with like sites only 2.50 Å apart, 11 neighbours at 2.46–2.76 Å and the next at 3.62, +1.8 µB", "energy_from_the_grain_eV": -0.026, "dft_version": "0.2.0", "k_mesh": [5, 5, 2], "energy_eV": -468743.50008378265, "stress_GPa": [[2.1637, -0.0072, 0.0275], [-0.0072, 1.2598, 0.0615], [0.0275, 0.0615, 0.4382]], "total_site_moment_bohr_magnetons": 0.75, "start_made_by": "relaxation in the learned potential PET-OMat", "start_angstrom": {"symbols": ["Ru", "Ru", "Ru", "Ru", "Ru", "Ru", "Ru", "Ru", "Ru", "Ru", "Ru", "Ru", "Ru", "Ru", "Ru", "Ru", "Ru", "Ru", "Ru", "Ru", "Ru", "Ru", "Ru", "Ru", "Ru", "Ru", "Ru", "Ru", "Ru", "Ru", "Ru", "Ru", "Ru", "Ru", "Ru", "Ru", "Ru", "Ru", "Ru", "Ru", "Ru", "Ru", "Ru", "Ru", "Ru", "Ru", "Ru", "Ru", "Ru", "Ru", "Ru", "Ru", "Ru", "Ru", "Ru", "Ru", "Ru", "Ru", "Ru", "Ru", "Ru", "Ru", "Ru", "Ru", "Ru", "Ru", "Ru", "Ru", "Ru", "Ru", "Ru", "Ru", "Ru", "Ru", "Ru", "Ru", "Cr", "Ru", "Ru", "Ru"], "cell": [[4.682946, 5.046903, 0.0], [-4.682946, 5.046903, 0.0], [0.0, -1.429956, 23.09771]], "positions": [[1.942235, 5.600694, 18.016602], [-1.930939, 3.077567, 18.016064], [-0.402643, -0.153395, 19.091728], [0.414155, 2.369303, 19.090232], [1.952438, 4.171026, 20.273832], [-1.940058, 1.64801, 20.273731], [-0.383848, 3.450908, 21.393838], [0.39606, 0.927669, 21.394882], [-2.725175, 2.712872, 22.555883], [2.739464, 5.235621, 22.555579], [-0.384084, 8.480989, 0.581882], [0.398004, 5.956095, 0.580313], [1.960812, 2.695399, 1.743958], [-1.944598, 5.219355, 1.743567], [-0.387305, 7.022176, 2.861719], [-4.281993, 4.498505, 2.867312], [-2.74311, 6.298987, 4.046205], [2.763406, 3.782288, 4.049514], [-0.395449, 5.593223, 5.111804], [0.414615, 8.117102, 5.112673], [-0.404471, 6.330227, 16.764018], [0.414048, 3.80608, 16.762798], [1.943044, 5.594807, 15.512966], [2.748452, 3.071292, 15.514132], [-0.40509, 4.883142, 14.434695], [0.41291, 2.359418, 14.438901], [1.951565, 4.161645, 13.251294], [-1.943877, 1.637965, 13.251087], [-0.387573, 3.450185, 12.141155], [0.394593, 5.972738, 12.139568], [1.958821, 2.698903, 10.967663], [2.735979, 5.224798, 10.967056], [-0.398862, 1.980429, 9.85313], [0.399978, 4.507678, 9.85796], [1.958148, 6.31153, 8.674143], [2.768565, 3.807936, 8.664175], [-0.399025, 5.595743, 7.607215], [0.39474, 3.042163, 7.604021], [1.935603, 4.857073, 6.362181], [-1.924922, 7.386091, 6.364824], [-2.74052, 5.600798, 18.016703], [2.751926, 3.077833, 18.016477], [-0.402601, 4.893516, 19.091395], [0.414137, 7.416407, 19.090174], [-2.730427, 4.171098, 20.27384], [-1.940161, 6.694929, 20.273669], [4.299529, 3.45068, 21.394356], [0.396472, 5.974188, 21.394028], [1.95738, 2.712783, 22.556288], [-1.942541, 5.236883, 22.555688], [-0.383492, 3.430777, 0.584743], [0.400045, 0.909838, 0.58109], [1.956092, 7.743005, 1.742219], [2.740156, 5.221187, 1.744337], [-0.388827, 1.974665, 2.860865], [0.406052, 4.498235, 2.861378], [1.945399, 6.300435, 4.047514], [-1.925929, 3.776631, 4.034634], [-0.395018, 0.545109, 5.185913], [0.406159, 3.064115, 5.1142], [-0.404611, 1.283058, 16.763263], [-4.268771, 3.806098, 16.763403], [-2.739177, 5.594636, 15.513476], [-1.935163, 3.071158, 15.513336], [-0.405056, -0.162542, 14.436772], [0.412826, 7.40652, 14.438981], [-2.732693, 4.161084, 13.2511], [-1.944519, 6.684326, 13.250265], [-0.389707, 8.495445, 12.142018], [0.396087, 0.926461, 12.140215], [-2.733636, 2.699718, 10.96699], [-1.945154, 5.224412, 10.969395], [-0.388124, 7.042842, 9.853967], [-4.298307, 4.523691, 9.837813], [-2.752171, 6.301959, 8.672661], [-1.927691, 3.789004, 8.676853], [-0.400698, 0.550831, 7.607431], [0.405644, 8.14518, 7.603418], [-2.75007, 4.870466, 6.372893], [-1.920567, 2.332454, 6.375512]]}, "relaxed_by_dft_angstrom": {"symbols": ["Ru", "Ru", "Ru", "Ru", "Ru", "Ru", "Ru", "Ru", "Ru", "Ru", "Ru", "Ru", "Ru", "Ru", "Ru", "Ru", "Ru", "Ru", "Ru", "Ru", "Ru", "Ru", "Ru", "Ru", "Ru", "Ru", "Ru", "Ru", "Ru", "Ru", "Ru", "Ru", "Ru", "Ru", "Ru", "Ru", "Ru", "Ru", "Ru", "Ru", "Ru", "Ru", "Ru", "Ru", "Ru", "Ru", "Ru", "Ru", "Ru", "Ru", "Ru", "Ru", "Ru", "Ru", "Ru", "Ru", "Ru", "Ru", "Ru", "Ru", "Ru", "Ru", "Ru", "Ru", "Ru", "Ru", "Ru", "Ru", "Ru", "Ru", "Ru", "Ru", "Ru", "Ru", "Ru", "Ru", "Cr", "Ru", "Ru", "Ru"], "cell": [[4.682946, 5.046903, 0.0], [-4.682946, 5.046903, 0.0], [0.0, -1.429956, 23.09771]], "positions": [[1.942714, 5.600305, 18.015933], [-1.932133, 3.077143, 18.016971], [-0.403037, -0.153892, 19.091823], [0.414636, 2.369555, 19.091134], [1.953055, 4.17041, 20.274376], [-1.942071, 1.646919, 20.273628], [-0.384444, 3.450635, 21.391717], [0.39528, 0.926547, 21.393284], [-2.726114, 2.713156, 22.555111], [2.738451, 5.235503, 22.554775], [-0.385113, 8.480018, 0.578947], [0.396163, 5.956027, 0.579264], [1.958996, 2.694596, 1.739903], [-1.944963, 5.219117, 1.741233], [-0.38727, 7.021759, 2.859318], [-4.282248, 4.500653, 2.865367], [-2.741343, 6.300546, 4.040187], [2.75841, 3.779512, 4.042042], [-0.396108, 5.589335, 5.110001], [0.41056, 8.115293, 5.11729], [-0.40283, 6.330944, 16.765803], [0.412626, 3.80649, 16.764199], [1.94478, 5.594341, 15.515444], [2.748826, 3.071119, 15.515267], [-0.404873, 4.883279, 14.437428], [0.413716, 2.360982, 14.440313], [1.952319, 4.160286, 13.252899], [-1.942983, 1.636741, 13.25441], [-0.384498, 3.451272, 12.14185], [0.393738, 5.972077, 12.143083], [1.959945, 2.699901, 10.971721], [2.738786, 5.230318, 10.967853], [-0.397821, 1.987008, 9.863883], [0.403168, 4.510848, 9.863077], [1.953764, 6.313273, 8.680952], [2.764119, 3.793094, 8.671767], [-0.398178, 5.592672, 7.603934], [0.39692, 3.062298, 7.603663], [1.945229, 4.859533, 6.358223], [-1.922375, 7.386207, 6.365724], [-2.739849, 5.600851, 18.015999], [2.751119, 3.078024, 18.017057], [-0.403162, 4.892425, 19.091142], [0.414028, 7.41633, 19.090997], [-2.730399, 4.170308, 20.274059], [-1.941806, 6.694259, 20.273488], [4.298871, 3.450924, 21.393228], [0.396355, 5.973654, 21.392641], [1.955806, 2.711694, 22.554231], [-1.943592, 5.236008, 22.553582], [-0.384303, 3.430555, 0.582319], [0.397455, 0.90856, 0.58022], [1.953219, 7.744822, 1.740609], [2.739339, 5.22028, 1.741753], [-0.389715, 1.975534, 2.858381], [0.404061, 4.498895, 2.858538], [1.940439, 6.299753, 4.04527], [-1.927765, 3.773863, 4.033522], [-0.400326, 0.542442, 5.149116], [0.406574, 3.065678, 5.11653], [-0.403358, 1.283257, 16.764973], [-4.269353, 3.806532, 16.765439], [-2.739118, 5.595009, 15.51513], [-1.934106, 3.071737, 15.514265], [-0.404887, -0.161569, 14.440418], [0.414489, 7.407821, 14.442325], [-2.729726, 4.160803, 13.253492], [-1.944277, 6.68496, 13.250523], [-0.388591, 8.494094, 12.144996], [0.397305, 0.923119, 12.145635], [-2.732211, 2.698662, 10.971281], [-1.94538, 5.226082, 10.97203], [-0.388548, 7.042046, 9.85489], [-4.297357, 4.520456, 9.846286], [-2.745359, 6.308147, 8.676343], [-1.926871, 3.791095, 8.675697], [-0.391433, 0.553889, 7.6041], [0.41261, 8.124571, 7.611887], [-2.757032, 4.874555, 6.36644], [-1.924054, 2.338204, 6.370942]]}}, {"cell": "clean Σ7(0001) twist boundary", "k_mesh": [5, 5, 1], "energy_eV": -494812.4085025816, "stress_GPa": [[0.6578, 0.0154, 0.0758], [0.0154, 0.58, 0.4806], [0.0758, 0.4806, -0.583]], "total_site_moment_bohr_magnetons": 0.0, "start_made_by": "relaxation in the learned potential PET-OMat", "start_angstrom": {"symbols": ["Ru", "Ru", "Ru", "Ru", "Ru", "Ru", "Ru", "Ru", "Ru", "Ru", "Ru", "Ru", "Ru", "Ru", "Ru", "Ru", "Ru", "Ru", "Ru", "Ru", "Ru", "Ru", "Ru", "Ru", "Ru", "Ru", "Ru", "Ru", "Ru", "Ru", "Ru", "Ru", "Ru", "Ru", "Ru", "Ru", "Ru", "Ru", "Ru", "Ru", "Ru", "Ru", "Ru", "Ru", "Ru", "Ru", "Ru", "Ru", "Ru", "Ru", "Ru", "Ru", "Ru", "Ru", "Ru", "Ru", "Ru", "Ru", "Ru", "Ru", "Ru", "Ru", "Ru", "Ru", "Ru", "Ru", "Ru", "Ru", "Ru", "Ru", "Ru", "Ru", "Ru", "Ru", "Ru", "Ru", "Ru", "Ru", "Ru", "Ru", "Ru", "Ru", "Ru", "Ru"], "cell": [[6.75925, 2.341473, 0.0], [1.35185, 7.024419, 0.0], [0.225308, 2.809767, 25.827049]], "positions": [[0.902868, 3.211576, 22.634739], [6.273424, 4.771866, 20.570507], [2.272997, 5.568204, 22.641307], [0.995891, 4.755861, 20.528429], [3.634771, 7.895809, 22.659712], [2.262351, 7.191777, 20.583], [4.953037, 10.230827, 22.644286], [3.587868, 9.466134, 20.482817], [4.951775, 5.563034, 22.679891], [3.578474, 4.743721, 20.551294], [6.321469, 7.865378, 22.657082], [4.992962, 7.099325, 20.512741], [7.659033, 10.244788, 22.645814], [6.302421, 9.418321, 20.603267], [0.686711, 0.401295, 1.081702], [7.665914, 11.79725, 24.779835], [2.037118, 2.747386, 1.080806], [0.915997, 4.772589, 24.774962], [3.38613, 5.085299, 1.077103], [2.259016, 7.119687, 24.779676], [4.741876, 7.427949, 1.081066], [3.609691, 9.457248, 24.762253], [4.742724, 2.742212, 1.099537], [3.611227, 4.769961, 24.778631], [6.094287, 5.078427, 1.082655], [4.96678, 7.113478, 24.78574], [7.437415, 7.425723, 1.085965], [6.316775, 9.451075, 24.780367], [2.073836, 7.429092, 5.292091], [7.447708, 8.988986, 3.225661], [2.058842, 2.777042, 5.256673], [0.695641, 1.953935, 3.215358], [3.355308, 5.101786, 5.345286], [2.030174, 4.332796, 3.208727], [4.771797, 7.448068, 5.310386], [3.399852, 6.637977, 3.18046], [4.764372, 2.740607, 5.386003], [3.401707, 1.964692, 3.215275], [6.095573, 5.000514, 5.281654], [4.718445, 4.304192, 3.206577], [7.356886, 7.44464, 5.325313], [6.078654, 6.628881, 3.219114], [1.527866, 5.028132, 16.110754], [6.664718, 7.181141, 18.223745], [4.035603, 4.066397, 16.116173], [2.498455, 3.848061, 18.25843], [7.931295, 10.066205, 16.132493], [6.378504, 9.893301, 18.171444], [3.668701, 6.715937, 16.137154], [2.118374, 6.446765, 18.192878], [6.184978, 5.710265, 16.138042], [4.672639, 5.524188, 18.300774], [3.288831, 9.412189, 16.096887], [0.430285, 2.116533, 18.216664], [5.777623, 8.407314, 16.131516], [4.251338, 8.155354, 18.227038], [1.547048, 5.052375, 11.862162], [6.749485, 7.171768, 13.999498], [4.0543, 4.053639, 11.860983], [2.508498, 3.827598, 13.985798], [7.913766, 10.072383, 11.869683], [6.371462, 9.851587, 13.999765], [3.662779, 6.722991, 11.852136], [2.12053, 6.497933, 13.99763], [6.176185, 5.726581, 11.863688], [4.634583, 5.501326, 14.008517], [1.924368, 2.37216, 11.861516], [0.383234, 2.151433, 13.992624], [5.788143, 8.395804, 11.874574], [4.242523, 8.169536, 14.001038], [1.635983, 5.043784, 7.643166], [6.769664, 7.19568, 9.746989], [4.04586, 4.058929, 7.639888], [2.518893, 3.815795, 9.731402], [7.87046, 10.105978, 7.635613], [5.010824, 2.811502, 9.765272], [3.630803, 6.701983, 7.554616], [2.112703, 6.516207, 9.725546], [6.170389, 5.782035, 7.66414], [4.627182, 5.50647, 9.725727], [1.912656, 2.330351, 7.690208], [0.361871, 2.15711, 9.729363], [5.796156, 8.373907, 7.608014], [4.259148, 8.157594, 9.742872]]}, "relaxed_by_dft_angstrom": {"symbols": ["Ru", "Ru", "Ru", "Ru", "Ru", "Ru", "Ru", "Ru", "Ru", "Ru", "Ru", "Ru", "Ru", "Ru", "Ru", "Ru", "Ru", "Ru", "Ru", "Ru", "Ru", "Ru", "Ru", "Ru", "Ru", "Ru", "Ru", "Ru", "Ru", "Ru", "Ru", "Ru", "Ru", "Ru", "Ru", "Ru", "Ru", "Ru", "Ru", "Ru", "Ru", "Ru", "Ru", "Ru", "Ru", "Ru", "Ru", "Ru", "Ru", "Ru", "Ru", "Ru", "Ru", "Ru", "Ru", "Ru", "Ru", "Ru", "Ru", "Ru", "Ru", "Ru", "Ru", "Ru", "Ru", "Ru", "Ru", "Ru", "Ru", "Ru", "Ru", "Ru", "Ru", "Ru", "Ru", "Ru", "Ru", "Ru", "Ru", "Ru", "Ru", "Ru", "Ru", "Ru"], "cell": [[6.75925, 2.341473, 0.0], [1.35185, 7.024419, 0.0], [0.225308, 2.809767, 25.827049]], "positions": [[0.908792, 3.205476, 22.630252], [6.289533, 4.764894, 20.567296], [2.272858, 5.557547, 22.635755], [0.986373, 4.737231, 20.539075], [3.629604, 7.889319, 22.662644], [2.272736, 7.161603, 20.574546], [4.957556, 10.221301, 22.638516], [3.597254, 9.46409, 20.501941], [4.958827, 5.553173, 22.67764], [3.583399, 4.739599, 20.54551], [6.322589, 7.866634, 22.65319], [4.987436, 7.086538, 20.51908], [7.662405, 10.235023, 22.640287], [6.300674, 9.409823, 20.586335], [0.688528, 0.401273, 1.095444], [7.66629, 11.79822, 24.766783], [2.039298, 2.750667, 1.087625], [0.918363, 4.769259, 24.771678], [3.388663, 5.08893, 1.098839], [2.262864, 7.117142, 24.771539], [4.740085, 7.43395, 1.097937], [3.609862, 9.453592, 24.751876], [4.745325, 2.746498, 1.110454], [3.615456, 4.765013, 24.762643], [6.093595, 5.081548, 1.091955], [4.967098, 7.110065, 24.763826], [7.437149, 7.429977, 1.088748], [6.317033, 9.448626, 24.774463], [2.062757, 7.436791, 5.297872], [7.445714, 8.995305, 3.231039], [2.064392, 2.788939, 5.275507], [0.695929, 1.963811, 3.220875], [3.366294, 5.114991, 5.339251], [2.032436, 4.332841, 3.21257], [4.76922, 7.453279, 5.315918], [3.395908, 6.647746, 3.182224], [4.759841, 2.743291, 5.36512], [3.399234, 1.97564, 3.221279], [6.088373, 5.031912, 5.288662], [4.727035, 4.310366, 3.203161], [7.369325, 7.462649, 5.316503], [6.082201, 6.64078, 3.224191], [1.530126, 5.043136, 16.115482], [6.673588, 7.184978, 18.225622], [4.039669, 4.070057, 16.118487], [2.489797, 3.851593, 18.252466], [7.925754, 10.073951, 16.134712], [6.375124, 9.906801, 18.189666], [3.66809, 6.725406, 16.140739], [2.125283, 6.468551, 18.201953], [6.18271, 5.722132, 16.143165], [4.661313, 5.544233, 18.273199], [3.285354, 9.416169, 16.100107], [0.416734, 2.141605, 18.21412], [5.780229, 8.416187, 16.133762], [4.257736, 8.169572, 18.232619], [1.549224, 5.049625, 11.85374], [6.744457, 7.173854, 14.006943], [4.054473, 4.050647, 11.844917], [2.507241, 3.82872, 14.003605], [7.910844, 10.067573, 11.860994], [6.368734, 9.854477, 14.011397], [3.661501, 6.720672, 11.840802], [2.120823, 6.497823, 14.005657], [6.172593, 5.725614, 11.855891], [4.633011, 5.502563, 14.019895], [1.923936, 2.368489, 11.849815], [0.383732, 2.155296, 13.99988], [5.786143, 8.393932, 11.855855], [4.23963, 8.171379, 14.016644], [1.622238, 5.03875, 7.640122], [6.764555, 7.179211, 9.741753], [4.036976, 4.044691, 7.632622], [2.513121, 3.805672, 9.728886], [7.878681, 10.081303, 7.640669], [5.010843, 2.807336, 9.762901], [3.637635, 6.68282, 7.584277], [2.112224, 6.502581, 9.719521], [6.159208, 5.759993, 7.656279], [4.624528, 5.495915, 9.721134], [1.912095, 2.314523, 7.671173], [0.364678, 2.149043, 9.725783], [5.803502, 8.370088, 7.613211], [4.252063, 8.153317, 9.739669]]}}, {"cell": "Σ7(0001) twist boundary with one Cr", "site": "in place of one Ru, 0.2 Å from site 12, 11 neighbours at 2.45–2.96 Å and the next at 3.21, +2.2 µB", "energy_from_the_grain_eV": -0.181, "dft_version": "0.2.0", "k_mesh": [5, 5, 1], "energy_eV": -492304.443492571, "stress_GPa": [[0.8259, 0.006, 0.0136], [0.006, 0.7889, 0.4891], [0.0136, 0.4891, -0.1733]], "total_site_moment_bohr_magnetons": 1.19, "start_made_by": "relaxation in the learned potential PET-OMat", "start_angstrom": {"symbols": ["Ru", "Ru", "Ru", "Ru", "Ru", "Ru", "Ru", "Ru", "Ru", "Ru", "Ru", "Ru", "Ru", "Ru", "Ru", "Ru", "Ru", "Ru", "Ru", "Ru", "Ru", "Ru", "Ru", "Ru", "Ru", "Ru", "Ru", "Ru", "Ru", "Ru", "Ru", "Ru", "Ru", "Ru", "Ru", "Ru", "Ru", "Ru", "Ru", "Ru", "Ru", "Ru", "Ru", "Ru", "Ru", "Ru", "Ru", "Ru", "Ru", "Ru", "Ru", "Cr", "Ru", "Ru", "Ru", "Ru", "Ru", "Ru", "Ru", "Ru", "Ru", "Ru", "Ru", "Ru", "Ru", "Ru", "Ru", "Ru", "Ru", "Ru", "Ru", "Ru", "Ru", "Ru", "Ru", "Ru", "Ru", "Ru", "Ru", "Ru", "Ru", "Ru", "Ru", "Ru"], "cell": [[6.75925, 2.341473, 0.0], [1.35185, 7.024419, 0.0], [0.225308, 2.809767, 25.827049]], "positions": [[1.20365, 3.318529, 22.640283], [6.587117, 4.935007, 20.584742], [2.540745, 5.652158, 22.629613], [1.18051, 4.863095, 20.469976], [3.890343, 7.988168, 22.688484], [2.551565, 7.221262, 20.545507], [5.250881, 10.317409, 22.6272], [3.904841, 9.554877, 20.570864], [5.217093, 5.651581, 22.643298], [3.825039, 4.800424, 20.470314], [6.591848, 7.980974, 22.648849], [5.221808, 7.182368, 20.545664], [7.965868, 10.345296, 22.640941], [6.668074, 9.516032, 20.575962], [0.963578, 0.508815, 1.088084], [7.941231, 11.908044, 24.763187], [2.321558, 2.854366, 1.093175], [1.193525, 4.876262, 24.758573], [3.67201, 5.191385, 1.111545], [2.542533, 7.21481, 24.774563], [5.017966, 7.534016, 1.096686], [3.892697, 9.557945, 24.764527], [5.016884, 2.849833, 1.107842], [3.892668, 4.8664, 24.757222], [6.375431, 5.189177, 1.095642], [5.244908, 7.210299, 24.763721], [7.717145, 7.536164, 1.082838], [6.598301, 9.557306, 24.772338], [2.295219, 7.561728, 5.352384], [7.721429, 9.120405, 3.212783], [2.388295, 2.925024, 5.330137], [0.989291, 2.067913, 3.208247], [3.680215, 5.188883, 5.307621], [2.320029, 4.424811, 3.22329], [5.003482, 7.479666, 5.319416], [3.64989, 6.764876, 3.187522], [4.9706, 2.847554, 5.375009], [3.665758, 2.063299, 3.232812], [6.397379, 5.174726, 5.2939], [5.029527, 4.40713, 3.223226], [7.697651, 7.576764, 5.252606], [6.361661, 6.748519, 3.227499], [1.27076, 4.955777, 16.111095], [6.456989, 7.054911, 18.237655], [3.773715, 3.98587, 16.145685], [2.251494, 3.764709, 18.252963], [7.623475, 9.95548, 16.152689], [6.02423, 9.794317, 18.22762], [3.392883, 6.623256, 16.159381], [1.845123, 6.400259, 18.241998], [5.902555, 5.625148, 16.164778], [4.429203, 5.527553, 18.190647], [3.018262, 9.309933, 16.142671], [0.129327, 2.012326, 18.197696], [5.509858, 8.297154, 16.152607], [3.973479, 8.027603, 18.328412], [1.272347, 4.944419, 11.865087], [6.473256, 7.072579, 14.011392], [3.776481, 3.945242, 11.869522], [2.23072, 3.722789, 14.019179], [7.640751, 9.963372, 11.870199], [6.09006, 9.749718, 14.023068], [3.393453, 6.623687, 11.851777], [1.847252, 6.399464, 14.011589], [5.89518, 5.622699, 11.871888], [4.360145, 5.403182, 14.031351], [1.64765, 2.265845, 11.857925], [0.1107, 2.048195, 14.016714], [5.512066, 8.294136, 11.85899], [3.967774, 8.07348, 14.036535], [1.288682, 4.928993, 7.696227], [6.477664, 7.066167, 9.737661], [3.753729, 3.901208, 7.601188], [2.240458, 3.688065, 9.748303], [7.688001, 9.944045, 7.650894], [4.746677, 2.731256, 9.774628], [3.413879, 6.623355, 7.600679], [1.857917, 6.392931, 9.735434], [5.841739, 5.661546, 7.668302], [4.336348, 5.373297, 9.749065], [1.594345, 2.191392, 7.607728], [0.090277, 2.048128, 9.735192], [5.554559, 8.314431, 7.668882], [3.967532, 8.070036, 9.728763]]}, "relaxed_by_dft_angstrom": {"symbols": ["Ru", "Ru", "Ru", "Ru", "Ru", "Ru", "Ru", "Ru", "Ru", "Ru", "Ru", "Ru", "Ru", "Ru", "Ru", "Ru", "Ru", "Ru", "Ru", "Ru", "Ru", "Ru", "Ru", "Ru", "Ru", "Ru", "Ru", "Ru", "Ru", "Ru", "Ru", "Ru", "Ru", "Ru", "Ru", "Ru", "Ru", "Ru", "Ru", "Ru", "Ru", "Ru", "Ru", "Ru", "Ru", "Ru", "Ru", "Ru", "Ru", "Ru", "Ru", "Cr", "Ru", "Ru", "Ru", "Ru", "Ru", "Ru", "Ru", "Ru", "Ru", "Ru", "Ru", "Ru", "Ru", "Ru", "Ru", "Ru", "Ru", "Ru", "Ru", "Ru", "Ru", "Ru", "Ru", "Ru", "Ru", "Ru", "Ru", "Ru", "Ru", "Ru", "Ru", "Ru"], "cell": [[6.75925, 2.341473, 0.0], [1.35185, 7.024419, 0.0], [0.225308, 2.809767, 25.827049]], "positions": [[1.186882, 3.31836, 22.643775], [6.569998, 4.93136, 20.569152], [2.53436, 5.659631, 22.637676], [1.192045, 4.861438, 20.494686], [3.889151, 7.992587, 22.68802], [2.545064, 7.231408, 20.549392], [5.245489, 10.323356, 22.636283], [3.893288, 9.552866, 20.54453], [5.215562, 5.656868, 22.646777], [3.813446, 4.810369, 20.524834], [6.587877, 7.982202, 22.650235], [5.221954, 7.194007, 20.539441], [7.954898, 10.347113, 22.638521], [6.653769, 9.517066, 20.581845], [0.955142, 0.515929, 1.096952], [7.935214, 11.909871, 24.76788], [2.312485, 2.860306, 1.101533], [1.184887, 4.878653, 24.755872], [3.665026, 5.194985, 1.107348], [2.536979, 7.216326, 24.772756], [5.00896, 7.537713, 1.089456], [3.884088, 9.560994, 24.759997], [5.008027, 2.853317, 1.104429], [3.883312, 4.872876, 24.767948], [6.371026, 5.19015, 1.097048], [5.2388, 7.216081, 24.767831], [7.713073, 7.540298, 1.084431], [6.59355, 9.55912, 24.779617], [2.310463, 7.568922, 5.343864], [7.716757, 9.118884, 3.211707], [2.370386, 2.914391, 5.314018], [0.974964, 2.07249, 3.206401], [3.661491, 5.189026, 5.328144], [2.307382, 4.437617, 3.228795], [4.995952, 7.513934, 5.307882], [3.650398, 6.764291, 3.185573], [4.97103, 2.875058, 5.363711], [3.659932, 2.070521, 3.23054], [6.387496, 5.165051, 5.291994], [5.013053, 4.413542, 3.231891], [7.675066, 7.578662, 5.283138], [6.354554, 6.752683, 3.22606], [1.275489, 4.944917, 16.107693], [6.472532, 7.075886, 18.24789], [3.776856, 3.973723, 16.127361], [2.261384, 3.758532, 18.254933], [7.634956, 9.959895, 16.148422], [6.040366, 9.770874, 18.216468], [3.395386, 6.620066, 16.141671], [1.824104, 6.388693, 18.234544], [5.916484, 5.620788, 16.155129], [4.425205, 5.493046, 18.24959], [3.026465, 9.309104, 16.132719], [0.16821, 2.002117, 18.209087], [5.513264, 8.288365, 16.151735], [3.968377, 8.057541, 18.288664], [1.278213, 4.940727, 11.864614], [6.485137, 7.070479, 14.011015], [3.783863, 3.940052, 11.8667], [2.235492, 3.722578, 14.009348], [7.649704, 9.957544, 11.86854], [6.095771, 9.7433, 14.019469], [3.400216, 6.619051, 11.849261], [1.853495, 6.39613, 14.01586], [5.902943, 5.615753, 11.870405], [4.368911, 5.400605, 14.029726], [1.653291, 2.260621, 11.855575], [0.11752, 2.041956, 14.008799], [5.518863, 8.290114, 11.867047], [3.976534, 8.066729, 14.024874], [1.315153, 4.915222, 7.675605], [6.492369, 7.066993, 9.735517], [3.775503, 3.900584, 7.612272], [2.248757, 3.69232, 9.74994], [7.680552, 9.9577, 7.638815], [4.752379, 2.718594, 9.771083], [3.397752, 6.632728, 7.593173], [1.862079, 6.387798, 9.730707], [5.862835, 5.646607, 7.668885], [4.348582, 5.374352, 9.756609], [1.613393, 2.191736, 7.634656], [0.097003, 2.042364, 9.729049], [5.543183, 8.294774, 7.659839], [3.979388, 8.059971, 9.726882]]}}, {"cell": "Σ7(0001) twist boundary with one Cr", "site": "in place of one Ru, 0.0 Å from site 4, 11 neighbours at 2.58–2.77 Å and the next at 3.21, +2.3 µB", "energy_from_the_grain_eV": -0.177, "dft_version": "0.2.0", "k_mesh": [5, 5, 1], "energy_eV": -492304.440538785, "stress_GPa": [[0.8769, -0.0311, 0.0735], [-0.0311, 0.7279, 0.4122], [0.0735, 0.4122, -0.3245]], "total_site_moment_bohr_magnetons": 1.34, "start_made_by": "relaxation in the learned potential PET-OMat", "start_angstrom": {"symbols": ["Ru", "Ru", "Ru", "Ru", "Ru", "Ru", "Ru", "Ru", "Ru", "Ru", "Ru", "Ru", "Ru", "Ru", "Ru", "Ru", "Ru", "Ru", "Ru", "Ru", "Ru", "Ru", "Ru", "Ru", "Ru", "Ru", "Ru", "Ru", "Ru", "Ru", "Ru", "Ru", "Ru", "Ru", "Ru", "Ru", "Ru", "Ru", "Ru", "Ru", "Ru", "Ru", "Ru", "Ru", "Ru", "Ru", "Ru", "Ru", "Ru", "Ru", "Ru", "Ru", "Ru", "Ru", "Ru", "Ru", "Ru", "Ru", "Ru", "Ru", "Ru", "Ru", "Ru", "Ru", "Ru", "Ru", "Ru", "Ru", "Ru", "Ru", "Ru", "Ru", "Cr", "Ru", "Ru", "Ru", "Ru", "Ru", "Ru", "Ru", "Ru", "Ru", "Ru", "Ru"], "cell": [[6.75925, 2.341473, 0.0], [1.35185, 7.024419, 0.0], [0.225308, 2.809767, 25.827049]], "positions": [[0.910065, 3.190453, 22.637325], [6.289081, 4.748494, 20.572531], [2.275424, 5.541377, 22.643387], [0.988838, 4.724105, 20.545855], [3.632318, 7.875656, 22.670921], [2.276744, 7.143117, 20.585184], [4.960524, 10.206254, 22.646114], [3.599611, 9.455031, 20.507565], [4.962033, 5.539124, 22.685509], [3.587912, 4.725889, 20.551524], [6.324552, 7.851237, 22.663137], [4.988139, 7.077086, 20.523974], [7.664236, 10.219929, 22.648349], [6.303646, 9.392505, 20.593553], [0.690808, 0.384215, 1.107987], [7.668825, 11.782245, 24.77715], [2.041543, 2.734403, 1.09866], [0.920847, 4.752965, 24.781673], [3.39117, 5.072373, 1.110704], [2.265358, 7.101319, 24.781214], [4.741677, 7.417166, 1.109187], [3.611755, 9.438237, 24.761447], [4.748015, 2.730321, 1.121179], [3.618028, 4.74923, 24.772116], [6.095697, 5.064466, 1.103712], [4.969113, 7.094397, 24.773658], [7.439603, 7.413381, 1.100007], [6.31932, 9.432741, 24.784606], [2.061993, 7.413879, 5.311643], [7.447581, 8.977013, 3.243812], [2.071173, 2.772502, 5.287884], [0.698649, 1.945894, 3.234749], [3.378459, 5.094156, 5.381505], [2.036464, 4.316041, 3.223297], [4.774294, 7.438271, 5.329378], [3.400233, 6.627728, 3.196642], [4.76034, 2.737244, 5.382354], [3.401439, 1.958729, 3.230547], [6.087428, 5.009451, 5.306061], [4.728458, 4.29432, 3.217434], [7.373177, 7.442514, 5.33366], [6.085089, 6.623494, 3.235353], [1.531247, 5.059548, 16.117511], [6.674544, 7.20166, 18.231523], [4.039637, 4.085443, 16.120856], [2.487276, 3.863932, 18.258369], [7.924505, 10.091564, 16.137588], [6.376608, 9.924242, 18.198305], [3.668562, 6.742107, 16.142408], [2.124684, 6.486239, 18.202368], [6.182615, 5.739956, 16.14604], [4.660076, 5.559448, 18.275092], [3.286247, 9.432184, 16.101219], [0.416101, 2.16007, 18.21494], [5.781254, 8.434552, 16.137187], [4.259427, 8.181949, 18.236142], [1.550671, 5.070537, 11.857326], [6.745149, 7.19204, 14.009287], [4.055995, 4.068316, 11.837041], [2.508665, 3.846526, 14.004381], [7.910206, 10.086349, 11.859639], [6.368723, 9.872932, 14.011358], [3.660104, 6.738867, 11.844599], [2.120825, 6.515548, 14.005935], [6.173631, 5.744211, 11.857895], [4.633094, 5.519015, 14.020491], [1.925924, 2.385562, 11.853245], [0.382782, 2.172884, 14.000177], [5.788377, 8.412752, 11.857532], [4.241249, 8.189317, 14.016785], [1.665903, 5.040298, 7.633711], [6.770331, 7.198888, 9.74266], [4.063097, 4.069979, 7.628701], [2.526894, 3.824801, 9.722355], [7.850801, 10.135704, 7.631979], [5.000969, 2.839377, 9.739679], [3.645192, 6.67479, 7.592316], [2.111818, 6.51879, 9.709953], [6.152387, 5.776692, 7.662081], [4.619063, 5.500012, 9.708542], [1.930708, 2.325368, 7.675726], [0.366487, 2.172636, 9.725541], [5.80407, 8.397369, 7.619365], [4.255626, 8.169887, 9.741643]]}, "relaxed_by_dft_angstrom": {"symbols": ["Ru", "Ru", "Ru", "Ru", "Ru", "Ru", "Ru", "Ru", "Ru", "Ru", "Ru", "Ru", "Ru", "Ru", "Ru", "Ru", "Ru", "Ru", "Ru", "Ru", "Ru", "Ru", "Ru", "Ru", "Ru", "Ru", "Ru", "Ru", "Ru", "Ru", "Ru", "Ru", "Ru", "Ru", "Ru", "Ru", "Ru", "Ru", "Ru", "Ru", "Ru", "Ru", "Ru", "Ru", "Ru", "Ru", "Ru", "Ru", "Ru", "Ru", "Ru", "Ru", "Ru", "Ru", "Ru", "Ru", "Ru", "Ru", "Ru", "Ru", "Ru", "Ru", "Ru", "Ru", "Ru", "Ru", "Ru", "Ru", "Ru", "Ru", "Ru", "Ru", "Cr", "Ru", "Ru", "Ru", "Ru", "Ru", "Ru", "Ru", "Ru", "Ru", "Ru", "Ru"], "cell": [[6.75925, 2.341473, 0.0], [1.35185, 7.024419, 0.0], [0.225308, 2.809767, 25.827049]], "positions": [[0.913653, 3.190722, 22.637232], [6.294183, 4.749231, 20.57533], [2.279103, 5.541141, 22.642234], [0.995002, 4.722639, 20.544236], [3.636857, 7.87477, 22.67017], [2.281088, 7.144417, 20.584235], [4.964574, 10.206095, 22.644263], [3.601551, 9.454343, 20.507763], [4.965396, 5.539064, 22.684954], [3.590513, 4.725722, 20.549728], [6.328275, 7.852046, 22.661185], [4.992419, 7.074926, 20.52349], [7.667887, 10.218719, 22.646945], [6.308518, 9.394578, 20.590147], [0.694618, 0.38459, 1.104118], [7.672673, 11.782418, 24.776109], [2.0447, 2.733379, 1.095603], [0.92417, 4.752572, 24.779517], [3.394974, 5.071081, 1.106267], [2.269419, 7.100706, 24.779734], [4.74576, 7.416396, 1.106728], [3.616354, 9.438782, 24.760281], [4.750313, 2.730235, 1.118753], [3.621747, 4.748907, 24.770889], [6.098863, 5.063473, 1.102392], [4.974138, 7.094574, 24.7744], [7.442992, 7.411941, 1.094614], [6.323512, 9.432392, 24.782475], [2.065916, 7.415967, 5.308227], [7.452383, 8.978652, 3.23581], [2.076532, 2.778584, 5.294201], [0.704227, 1.949069, 3.231983], [3.371594, 5.104972, 5.353812], [2.039014, 4.311713, 3.217696], [4.781444, 7.435339, 5.324334], [3.404325, 6.627606, 3.191636], [4.77301, 2.728951, 5.367137], [3.401293, 1.957562, 3.228982], [6.092671, 5.009228, 5.309652], [4.734034, 4.294032, 3.216892], [7.383017, 7.44741, 5.323124], [6.090482, 6.622491, 3.230486], [1.528371, 5.059461, 16.12081], [6.670972, 7.202448, 18.232225], [4.036385, 4.085682, 16.115328], [2.484798, 3.864105, 18.263332], [7.922333, 10.091587, 16.139738], [6.372144, 9.925179, 18.197252], [3.665062, 6.741404, 16.146337], [2.120294, 6.486169, 18.204027], [6.17989, 5.740015, 16.150273], [4.658801, 5.559971, 18.280351], [3.284003, 9.431911, 16.104179], [0.413257, 2.160281, 18.217096], [5.778011, 8.43436, 16.140927], [4.256488, 8.181889, 18.236825], [1.547065, 5.071267, 11.864307], [6.742092, 7.19202, 14.013067], [4.051146, 4.069174, 11.840376], [2.504678, 3.846812, 14.00828], [7.908702, 10.086146, 11.864464], [6.366627, 9.872628, 14.01352], [3.656884, 6.741309, 11.849179], [2.119036, 6.515931, 14.003092], [6.16992, 5.743534, 11.862602], [4.630919, 5.520147, 14.02391], [1.920165, 2.386974, 11.855619], [0.380188, 2.173352, 14.000021], [5.781974, 8.413395, 11.865158], [4.237184, 8.190279, 14.015368], [1.637404, 5.045949, 7.636888], [6.764823, 7.200234, 9.750481], [4.060971, 4.052932, 7.609213], [2.514841, 3.824573, 9.739819], [7.866207, 10.113874, 7.636324], [5.000128, 2.833966, 9.758108], [3.63388, 6.70204, 7.586124], [2.110925, 6.517184, 9.717418], [6.150925, 5.789655, 7.661788], [4.615744, 5.510743, 9.72882], [1.910834, 2.314512, 7.672038], [0.356192, 2.171424, 9.726514], [5.805907, 8.381387, 7.620986], [4.251821, 8.173958, 9.74209]]}}, {"cell": "Σ7(0001) twist boundary with one Cr", "site": "in place of one Ru, 0.3 Å from site 14, 11 neighbours at 2.46–2.96 Å and the next at 3.32, +2.3 µB", "energy_from_the_grain_eV": -0.147, "dft_version": "0.2.0", "k_mesh": [5, 5, 1], "energy_eV": -492304.41046138486, "stress_GPa": [[0.838, 0.1008, 0.2998], [0.1008, 0.7291, 0.1788], [0.2998, 0.1788, -0.3039]], "total_site_moment_bohr_magnetons": 1.27, "start_made_by": "relaxation in the learned potential PET-OMat", "start_angstrom": {"symbols": ["Ru", "Ru", "Ru", "Ru", "Ru", "Ru", "Ru", "Ru", "Ru", "Ru", "Ru", "Ru", "Ru", "Ru", "Ru", "Ru", "Ru", "Ru", "Ru", "Ru", "Ru", "Ru", "Ru", "Ru", "Ru", "Ru", "Ru", "Ru", "Ru", "Ru", "Ru", "Ru", "Cr", "Ru", "Ru", "Ru", "Ru", "Ru", "Ru", "Ru", "Ru", "Ru", "Ru", "Ru", "Ru", "Ru", "Ru", "Ru", "Ru", "Ru", "Ru", "Ru", "Ru", "Ru", "Ru", "Ru", "Ru", "Ru", "Ru", "Ru", "Ru", "Ru", "Ru", "Ru", "Ru", "Ru", "Ru", "Ru", "Ru", "Ru", "Ru", "Ru", "Ru", "Ru", "Ru", "Ru", "Ru", "Ru", "Ru", "Ru", "Ru", "Ru", "Ru", "Ru"], "cell": [[6.75925, 2.341473, 0.0], [1.35185, 7.024419, 0.0], [0.225308, 2.809767, 25.827049]], "positions": [[1.191101, 3.07001, 22.650676], [6.582427, 4.612945, 20.614311], [2.549229, 5.393383, 22.639458], [1.189283, 4.61184, 20.553138], [3.907048, 7.754048, 22.680972], [2.59705, 6.950797, 20.571104], [5.264991, 10.066478, 22.645102], [3.884234, 9.384004, 20.582741], [5.230951, 5.404099, 22.663148], [3.862567, 4.567491, 20.48864], [6.584764, 7.734573, 22.676545], [5.200158, 6.942083, 20.530415], [7.961441, 10.063158, 22.647783], [6.651496, 9.25195, 20.54609], [0.96622, 0.254761, 1.108542], [7.948839, 11.647186, 24.779326], [2.330055, 2.595473, 1.098524], [1.196783, 4.62222, 24.78005], [3.675213, 4.941559, 1.125597], [2.552736, 6.963405, 24.782079], [5.024142, 7.281105, 1.102888], [3.893814, 9.308382, 24.777213], [5.025435, 2.597712, 1.113924], [3.899673, 4.614918, 24.760502], [6.38298, 4.932348, 1.113454], [5.247029, 6.958849, 24.777545], [7.727589, 7.278232, 1.091546], [6.603426, 9.299846, 24.786412], [2.26422, 7.285567, 5.329968], [7.716129, 8.847886, 3.238414], [2.423271, 2.662506, 5.33134], [0.99375, 1.824834, 3.247569], [3.685759, 5.018866, 5.276345], [2.343264, 4.167069, 3.240896], [5.015666, 7.216464, 5.367123], [3.669414, 6.505835, 3.220865], [5.01935, 2.648009, 5.35288], [3.681346, 1.807292, 3.221648], [6.383327, 4.897659, 5.361688], [5.023653, 4.173862, 3.245084], [7.72794, 7.279929, 5.255339], [6.362355, 6.490349, 3.217903], [1.272706, 5.19672, 16.120336], [6.485243, 7.343066, 18.276519], [3.767954, 4.218499, 16.105567], [2.253787, 3.946933, 18.258729], [7.619009, 10.225012, 16.135597], [6.070478, 10.041282, 18.22833], [3.370787, 6.873272, 16.138878], [1.770855, 6.656089, 18.222391], [5.900442, 5.897276, 16.137106], [4.37664, 5.720254, 18.198978], [3.02515, 9.552413, 16.126437], [0.117763, 2.331682, 18.165963], [5.510104, 8.558283, 16.146322], [3.994327, 8.263142, 18.274448], [1.265772, 5.200265, 11.854336], [6.469983, 7.327995, 14.014721], [3.769318, 4.195481, 11.844835], [2.226578, 3.974433, 14.006132], [7.628994, 10.215493, 11.867233], [6.0841, 10.000698, 14.014326], [3.389166, 6.871342, 11.844137], [1.838475, 6.651459, 14.004884], [5.887915, 5.881175, 11.85536], [4.353051, 5.655006, 14.008742], [1.643512, 2.524979, 11.852035], [0.105798, 2.308215, 14.005039], [5.503656, 8.547155, 11.838394], [3.962687, 8.320357, 14.019283], [1.276815, 5.231811, 7.686449], [6.468429, 7.321254, 9.720978], [3.75012, 4.116677, 7.563515], [2.226568, 3.959396, 9.717382], [7.667408, 10.211056, 7.605298], [4.748791, 2.971091, 9.750938], [3.450248, 6.843435, 7.624814], [1.846537, 6.664786, 9.746438], [5.851038, 5.920773, 7.625205], [4.342279, 5.618834, 9.709666], [1.589477, 2.503759, 7.65361], [0.074808, 2.29541, 9.758649], [5.484713, 8.524416, 7.617565], [3.949631, 8.321486, 9.721601]]}, "relaxed_by_dft_angstrom": {"symbols": ["Ru", "Ru", "Ru", "Ru", "Ru", "Ru", "Ru", "Ru", "Ru", "Ru", "Ru", "Ru", "Ru", "Ru", "Ru", "Ru", "Ru", "Ru", "Ru", "Ru", "Ru", "Ru", "Ru", "Ru", "Ru", "Ru", "Ru", "Ru", "Ru", "Ru", "Ru", "Ru", "Cr", "Ru", "Ru", "Ru", "Ru", "Ru", "Ru", "Ru", "Ru", "Ru", "Ru", "Ru", "Ru", "Ru", "Ru", "Ru", "Ru", "Ru", "Ru", "Ru", "Ru", "Ru", "Ru", "Ru", "Ru", "Ru", "Ru", "Ru", "Ru", "Ru", "Ru", "Ru", "Ru", "Ru", "Ru", "Ru", "Ru", "Ru", "Ru", "Ru", "Ru", "Ru", "Ru", "Ru", "Ru", "Ru", "Ru", "Ru", "Ru", "Ru", "Ru", "Ru"], "cell": [[6.75925, 2.341473, 0.0], [1.35185, 7.024419, 0.0], [0.225308, 2.809767, 25.827049]], "positions": [[1.15723, 3.068174, 22.646281], [6.532711, 4.617654, 20.599386], [2.524177, 5.400926, 22.634136], [1.178957, 4.616088, 20.545369], [3.882379, 7.753233, 22.675991], [2.55594, 6.964206, 20.575437], [5.227764, 10.074956, 22.645405], [3.855376, 9.372259, 20.551336], [5.205864, 5.408157, 22.664811], [3.82575, 4.58039, 20.515176], [6.566137, 7.733418, 22.677952], [5.190186, 6.962348, 20.529124], [7.929124, 10.075009, 22.646075], [6.603745, 9.265736, 20.565303], [0.941372, 0.254846, 1.099834], [7.924743, 11.646221, 24.785287], [2.306041, 2.593303, 1.094953], [1.171264, 4.624359, 24.769215], [3.651152, 4.940191, 1.11344], [2.527744, 6.965286, 24.781872], [5.003516, 7.282419, 1.100732], [3.871009, 9.311583, 24.770469], [5.000572, 2.596504, 1.111503], [3.87197, 4.617, 24.766938], [6.360483, 4.932259, 1.107983], [5.223901, 6.959923, 24.775342], [7.70277, 7.275718, 1.090522], [6.576714, 9.301147, 24.779892], [2.260999, 7.315651, 5.328356], [7.703411, 8.84229, 3.238716], [2.359419, 2.630299, 5.303166], [0.965786, 1.81762, 3.229615], [3.65853, 5.010122, 5.319702], [2.305485, 4.16726, 3.227992], [5.005123, 7.256617, 5.350259], [3.6519, 6.503815, 3.200774], [5.016428, 2.628474, 5.360591], [3.660003, 1.811154, 3.211096], [6.378563, 4.87053, 5.34302], [5.001192, 4.166153, 3.231697], [7.661315, 7.281285, 5.285282], [6.336149, 6.484676, 3.209549], [1.294318, 5.188097, 16.120998], [6.488541, 7.338012, 18.25984], [3.791255, 4.212044, 16.107535], [2.286066, 3.960926, 18.261058], [7.656082, 10.224592, 16.133181], [6.107358, 10.024825, 18.211014], [3.402875, 6.867165, 16.140481], [1.809773, 6.639457, 18.212037], [5.932562, 5.882115, 16.139758], [4.405612, 5.697363, 18.234873], [3.049069, 9.553036, 16.126322], [0.165033, 2.318775, 18.192372], [5.534566, 8.552242, 16.147071], [4.029397, 8.26051, 18.25261], [1.285652, 5.203085, 11.855238], [6.49858, 7.326396, 14.017834], [3.795346, 4.194595, 11.853975], [2.251551, 3.974428, 14.002629], [7.655833, 10.217911, 11.863665], [6.108524, 9.999511, 14.017058], [3.414247, 6.869049, 11.85025], [1.861476, 6.64881, 14.010855], [5.913355, 5.878312, 11.854975], [4.380001, 5.653454, 14.013731], [1.663129, 2.524064, 11.859405], [0.13256, 2.304728, 14.00797], [5.52752, 8.545608, 11.846775], [3.990867, 8.316538, 14.014392], [1.322132, 5.220584, 7.665096], [6.499542, 7.328374, 9.724145], [3.784892, 4.129349, 7.618162], [2.249982, 3.968232, 9.731616], [7.668395, 10.229148, 7.609711], [4.768432, 2.969215, 9.759471], [3.45618, 6.870892, 7.611457], [1.863085, 6.665125, 9.747582], [5.87322, 5.924265, 7.628165], [4.368728, 5.631082, 9.718545], [1.62882, 2.506664, 7.674136], [0.099899, 2.299471, 9.755965], [5.505491, 8.517702, 7.623595], [3.978387, 8.316134, 9.726826]]}}], "run_times": ["r²SCAN lattice constants in the DFT code (2 atoms): 54 s on 16 vCPUs (Intel Xeon).", "r²SCAN equation of state in the DFT code (2 atoms): 19 s on 16 vCPUs (AMD EPYC).", "vibrations with the learned potential PET-OMat (96 atoms): 56 s on 16 vCPUs (AMD EPYC).", "search for sites, and vibrations, with the learned potential PET-OMat, 4 runs (80 to 96 atoms): 98 to 154 s each on 16 vCPUs (AMD EPYC).", "r²SCAN relaxation, 4 runs (80 to 96 atoms): 39 to 280 s each on 16 vCPUs (AMD EPYC, Intel Xeon).", "r²SCAN relaxation, 10 runs (80 to 96 atoms): 410 to 1,183 s each on 60 vCPUs (AMD EPYC, Intel Xeon).", "search for the boundary's structure with the learned potential PET-OMat, 3 runs (80 to 88 atoms): 65 to 67 s each on 16 vCPUs (AMD EPYC)."]}